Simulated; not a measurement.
{"material": "Cu in Ta at 800 K", "family": "solutes at the grain boundaries of liners, plugs and other chip metals", "design": {"metal": "Ta", "solute": "Cu", "kelvin": 800}, "subject": "A solute's segregation to high-angle grain boundaries of a metal", "method": "The DFT code: r²SCAN with PAW at 420 eV and Gaussian smearing of 0.2 eV, extrapolated to none, with spin where the host is Co, and a starting spin on solutes that may keep one. One solute lies in a crystal of 96 to 128 atoms, or at one of three high-angle boundaries in a periodic bicrystal of 80 to 112. The learned potential PET-OMat (or PET-MAD, for Ti, and for O and F in Co, Mo and W) picks up to four sites at each, and DFT relaxes them. The boundaries' widths, the harmonic vibrations and the thermal expansion come from such a potential. White and Coghlan's isotherm combines the sites. Each energy is corrected, from DFT's stress, for the strain that the cell would release if the grain could swell or the boundary widen. The boundary's stiffness is the potential's.", "check_against_measurements": {"summary": "No usable free energy of one solute was found measured in any of these metals, so the checks are on others. On fourteen pairs in Cu, Ni, Al, Pt and Nb, the change between two solutes was 0.28 eV off, against 0.46 for predicting no change, and on ten in Fe it was 0.55 against 0.35, mostly since P and S were 1.1 and 0.7 eV too strong, with nearly every large change in the right direction. The measured values were about 0.6 of ours, so the error grows with the strength. Four pairs in hcp metals were checked, which is too few for a verdict. Ca and Y in Mg (−0.37 and −0.25 eV) were near the −0.32 and −0.27 that we derived from single boundaries' profiles (Mouhib 2024, whose own value from the peak is about −0.16, and Robson 2016). Co and Cr in Zr were too strong by 1.2 and 0.5 eV, against tracer diffusion's −0.07 and 0 (Corvalán Moya 2007), and the cause is unchecked. In an as-grown Ru film, which needn't be at equilibrium, one impurity that segregates in our calculation wasn't enriched at the boundaries (Wang and co-workers). Nothing checks the deepest site or the added volume, and the clean boundaries' energies, which the reports print, failed a check against hot metals, by threefold in W and Mo.", "properties": {"free energy of segregation to the boundaries": {"bar": "unchecked", "least_change_taken_as_resolved": "0.7 eV"}}, "failed": {"a clean boundary's energy": "an error in a change of 0.60 in the logarithm, against a bar of 0.30 and 0.50 for predicting no change"}}, "limits": "Three ordered boundaries stand for a polycrystal's. The sites fill independently, so solutes neither attract nor repel one another, beyond their own images 5 to 10 Å away. Whether the solute would dissolve or precipitate isn't tested. A site is set aside if the boundary rebuilds around it and stays so without the solute. In the small cell one grain can slide about 1 Å towards a solute. Such sites are kept, and their number is rough. A solute with no preference comes out near −0.05 eV, since the sites that are counted can make several monolayers. The boundaries in Ti, hcp Co and Au include twins or other boundaries of low energy, since some that are more general rebuild in the potential. r²SCAN in the DFT code gives hcp Co a fault of −75 mJ/m², against a measured 27 (Korner 1983), and magnetises Pd, which is held nonmagnetic here. The causes are unchecked. A solute with spin starts from one state in each cell, and no lower one is sought. In test cells of non-magnetic metals, of which only Cu's had a grain boundary, other starts lowered none by more than 0.13 eV, except Co in Au (0.7 eV). At the twist boundaries of Ti and hcp Co, the k-mesh lacks some of the cell's symmetry along its long axis, which the DFT code may warn of. The effect wasn't measured.", "values": [{"property": "volume that one dissolved atom adds", "value": -5.663, "unit": "Å³"}, {"property": "free energy of segregation to the boundaries", "value": -1.208, "unit": "eV"}, {"property": "segregation energy at the deepest site that was calculated", "value": -1.135, "unit": "eV"}], "free_energy_of_segregation_eV_by_kelvin": {"400": -1.149, "500": -1.16, "600": -1.174, "700": -1.19, "800": -1.208, "900": -1.227}, "report": "Ta is bcc here, with a = 3.305 Å and a bulk modulus of 202 GPa.\nIn the grain, Cu (in place of one Ta, 14 neighbours at 2.84–3.32 Å and the next at 4.66) changes the volume by -5.66 Å³, or -31% of one Ta atom's. The learned potential PET-OMat relaxed that cell, and r²SCAN relaxed it further.\nThe energy to move one Cu from the grain to each site, without vibrations, so that a negative one attracts it. The learned potential PET-OMat picked and first relaxed these sites, and r²SCAN in the DFT code relaxed them further wherever its forces asked for that. A site's number names a place in that clean boundary, and is the same for every solute in this metal. Its count can take in other sites that are nearly alike.\n  Σ11(332) tilt, clean 1.24 J/m² at 0 K:\n    -0.94 eV, counted as 7.8 sites/nm² (in place of one Ta, 0.1 Å from site 1, with like sites only 3.05 Å apart, 12 neighbours at 2.60–3.30 Å and the next at 4.36)\n  Σ5(310) tilt, clean 1.55 J/m² at 0 K:\n    -1.14 eV, counted as 11.6 sites/nm² (interstitial, with like sites only 2.83 Å apart, 10 neighbours at 2.41–3.36 Å and the next at 3.95)\n    -0.68 eV, counted as 11.6 sites/nm² (in place of one Ta, 0.4 Å from site 2, 10 neighbours at 2.57–3.08 Å and the next at 3.51)\n    -0.33 eV, counted as 11.6 sites/nm² (in place of one Ta, 0.5 Å from site 1, with like sites only 2.94 Å apart, 10 neighbours at 2.59–3.26 Å and the next at 3.73)\n  Σ5(210) tilt, clean 1.50 J/m² at 0 K:\n    -0.97 eV, counted as 4.1 sites/nm² (interstitial, 9 neighbours at 2.46–2.85 Å and the next at 3.39)\n    -0.78 eV, counted as 4.1 sites/nm² (in place of one Ta, 0.1 Å from site 2, 12 neighbours at 2.67–3.31 Å and the next at 4.40)\n    -0.67 eV, counted as 8.2 sites/nm² (in place of one Ta, 0.3 Å from site 4, 12 neighbours at 2.63–3.31 Å and the next at 4.11)\nTo the three boundaries together, at 800 K and a quarter of a monolayer, the free energy of segregation is -1.21 eV. It would be -1.00 without the vibrations and thermal expansion, which are the learned potential's, on the structures that it relaxed.\nThe isotherm gives every solute a lone atom's energy, even on neighbouring sites. If only every second one could fill where like sites are marked as close, and no site but those listed, the free energy would be -1.12 eV.", "cells": [{"cell": "clean grain", "k_mesh": [4, 4, 4], "energy_eV": -1272872.4726593425, "stress_GPa": [[-0.051, 0.0, -0.0], [0.0, -0.051, 0.0], [-0.0, 0.0, -0.051]], "total_site_moment_bohr_magnetons": 0.0, "start_made_by": "the ideal lattice", "start_angstrom": {"symbols": ["Ta", "Ta", "Ta", "Ta", "Ta", "Ta", "Ta", "Ta", "Ta", "Ta", "Ta", "Ta", "Ta", "Ta", "Ta", "Ta", "Ta", "Ta", "Ta", "Ta", "Ta", "Ta", "Ta", "Ta", "Ta", "Ta", "Ta", "Ta", "Ta", "Ta", "Ta", "Ta", "Ta", "Ta", "Ta", "Ta", "Ta", "Ta", "Ta", "Ta", "Ta", "Ta", "Ta", "Ta", "Ta", "Ta", "Ta", "Ta", "Ta", "Ta", "Ta", "Ta", "Ta", "Ta", "Ta", "Ta", "Ta", "Ta", "Ta", "Ta", "Ta", "Ta", "Ta", "Ta", "Ta", "Ta", "Ta", "Ta", "Ta", "Ta", "Ta", "Ta", "Ta", "Ta", "Ta", "Ta", "Ta", "Ta", "Ta", "Ta", "Ta", "Ta", "Ta", "Ta", "Ta", "Ta", "Ta", "Ta", "Ta", "Ta", "Ta", "Ta", "Ta", "Ta", "Ta", "Ta", "Ta", "Ta", "Ta", "Ta", "Ta", "Ta", "Ta", "Ta", "Ta", "Ta", "Ta", "Ta", "Ta", "Ta", "Ta", "Ta", "Ta", "Ta", "Ta", "Ta", "Ta", "Ta", "Ta", "Ta", "Ta", "Ta", "Ta", "Ta", "Ta", "Ta", "Ta", "Ta"], "cell": [[13.2208, 0.0, 0.0], [0.0, 13.2208, 0.0], [0.0, 0.0, 13.2208]], "positions": [[0.0, 0.0, 0.0], [1.6526, 1.6526, 1.6526], [0.0, 0.0, 3.3052], [1.6526, 1.6526, 4.9578], [0.0, 0.0, 6.6104], [1.6526, 1.6526, 8.263], [0.0, 0.0, 9.9156], [1.6526, 1.6526, 11.5682], [0.0, 3.3052, 0.0], [1.6526, 4.9578, 1.6526], [0.0, 3.3052, 3.3052], [1.6526, 4.9578, 4.9578], [0.0, 3.3052, 6.6104], [1.6526, 4.9578, 8.263], [0.0, 3.3052, 9.9156], [1.6526, 4.9578, 11.5682], [0.0, 6.6104, 0.0], [1.6526, 8.263, 1.6526], [0.0, 6.6104, 3.3052], [1.6526, 8.263, 4.9578], [0.0, 6.6104, 6.6104], [1.6526, 8.263, 8.263], [0.0, 6.6104, 9.9156], [1.6526, 8.263, 11.5682], [0.0, 9.9156, 0.0], [1.6526, 11.5682, 1.6526], [0.0, 9.9156, 3.3052], [1.6526, 11.5682, 4.9578], [0.0, 9.9156, 6.6104], [1.6526, 11.5682, 8.263], [0.0, 9.9156, 9.9156], [1.6526, 11.5682, 11.5682], [3.3052, 0.0, 0.0], [4.9578, 1.6526, 1.6526], [3.3052, 0.0, 3.3052], [4.9578, 1.6526, 4.9578], [3.3052, 0.0, 6.6104], [4.9578, 1.6526, 8.263], [3.3052, 0.0, 9.9156], [4.9578, 1.6526, 11.5682], [3.3052, 3.3052, 0.0], [4.9578, 4.9578, 1.6526], [3.3052, 3.3052, 3.3052], [4.9578, 4.9578, 4.9578], [3.3052, 3.3052, 6.6104], [4.9578, 4.9578, 8.263], [3.3052, 3.3052, 9.9156], [4.9578, 4.9578, 11.5682], [3.3052, 6.6104, 0.0], [4.9578, 8.263, 1.6526], [3.3052, 6.6104, 3.3052], [4.9578, 8.263, 4.9578], [3.3052, 6.6104, 6.6104], [4.9578, 8.263, 8.263], [3.3052, 6.6104, 9.9156], [4.9578, 8.263, 11.5682], [3.3052, 9.9156, 0.0], [4.9578, 11.5682, 1.6526], [3.3052, 9.9156, 3.3052], [4.9578, 11.5682, 4.9578], [3.3052, 9.9156, 6.6104], [4.9578, 11.5682, 8.263], [3.3052, 9.9156, 9.9156], [4.9578, 11.5682, 11.5682], [6.6104, 0.0, 0.0], [8.263, 1.6526, 1.6526], [6.6104, 0.0, 3.3052], [8.263, 1.6526, 4.9578], [6.6104, 0.0, 6.6104], [8.263, 1.6526, 8.263], [6.6104, 0.0, 9.9156], [8.263, 1.6526, 11.5682], [6.6104, 3.3052, 0.0], [8.263, 4.9578, 1.6526], [6.6104, 3.3052, 3.3052], [8.263, 4.9578, 4.9578], [6.6104, 3.3052, 6.6104], [8.263, 4.9578, 8.263], [6.6104, 3.3052, 9.9156], [8.263, 4.9578, 11.5682], [6.6104, 6.6104, 0.0], [8.263, 8.263, 1.6526], [6.6104, 6.6104, 3.3052], [8.263, 8.263, 4.9578], [6.6104, 6.6104, 6.6104], [8.263, 8.263, 8.263], [6.6104, 6.6104, 9.9156], [8.263, 8.263, 11.5682], [6.6104, 9.9156, 0.0], [8.263, 11.5682, 1.6526], [6.6104, 9.9156, 3.3052], [8.263, 11.5682, 4.9578], [6.6104, 9.9156, 6.6104], [8.263, 11.5682, 8.263], [6.6104, 9.9156, 9.9156], [8.263, 11.5682, 11.5682], [9.9156, 0.0, 0.0], [11.5682, 1.6526, 1.6526], [9.9156, 0.0, 3.3052], [11.5682, 1.6526, 4.9578], [9.9156, 0.0, 6.6104], [11.5682, 1.6526, 8.263], [9.9156, 0.0, 9.9156], [11.5682, 1.6526, 11.5682], [9.9156, 3.3052, 0.0], [11.5682, 4.9578, 1.6526], [9.9156, 3.3052, 3.3052], [11.5682, 4.9578, 4.9578], [9.9156, 3.3052, 6.6104], [11.5682, 4.9578, 8.263], [9.9156, 3.3052, 9.9156], [11.5682, 4.9578, 11.5682], [9.9156, 6.6104, 0.0], [11.5682, 8.263, 1.6526], [9.9156, 6.6104, 3.3052], [11.5682, 8.263, 4.9578], [9.9156, 6.6104, 6.6104], [11.5682, 8.263, 8.263], [9.9156, 6.6104, 9.9156], [11.5682, 8.263, 11.5682], [9.9156, 9.9156, 0.0], [11.5682, 11.5682, 1.6526], [9.9156, 9.9156, 3.3052], [11.5682, 11.5682, 4.9578], [9.9156, 9.9156, 6.6104], [11.5682, 11.5682, 8.263], [9.9156, 9.9156, 9.9156], [11.5682, 11.5682, 11.5682]]}, "relaxed_by_dft_angstrom": {"symbols": ["Ta", "Ta", "Ta", "Ta", "Ta", "Ta", "Ta", "Ta", "Ta", "Ta", "Ta", "Ta", "Ta", "Ta", "Ta", "Ta", "Ta", "Ta", "Ta", "Ta", "Ta", "Ta", "Ta", "Ta", "Ta", "Ta", "Ta", "Ta", "Ta", "Ta", "Ta", "Ta", "Ta", "Ta", "Ta", "Ta", "Ta", "Ta", "Ta", "Ta", "Ta", "Ta", "Ta", "Ta", "Ta", "Ta", "Ta", "Ta", "Ta", "Ta", "Ta", "Ta", "Ta", "Ta", "Ta", "Ta", "Ta", "Ta", "Ta", "Ta", "Ta", "Ta", "Ta", "Ta", "Ta", "Ta", "Ta", "Ta", "Ta", "Ta", "Ta", "Ta", "Ta", "Ta", "Ta", "Ta", "Ta", "Ta", "Ta", "Ta", "Ta", "Ta", "Ta", "Ta", "Ta", "Ta", "Ta", "Ta", "Ta", "Ta", "Ta", "Ta", "Ta", "Ta", "Ta", "Ta", "Ta", "Ta", "Ta", "Ta", "Ta", "Ta", "Ta", "Ta", "Ta", "Ta", "Ta", "Ta", "Ta", "Ta", "Ta", "Ta", "Ta", "Ta", "Ta", "Ta", "Ta", "Ta", "Ta", "Ta", "Ta", "Ta", "Ta", "Ta", "Ta", "Ta", "Ta", "Ta"], "cell": [[13.2208, 0.0, 0.0], [0.0, 13.2208, 0.0], [0.0, 0.0, 13.2208]], "positions": [[-0.0, -0.0, -0.0], [1.6526, 1.6526, 1.6526], [-0.0, -0.0, 3.3052], [1.6526, 1.6526, 4.9578], [-0.0, -0.0, 6.6104], [1.6526, 1.6526, 8.263], [-0.0, -0.0, 9.9156], [1.6526, 1.6526, 11.5682], [-0.0, 3.3052, -0.0], [1.6526, 4.9578, 1.6526], [-0.0, 3.3052, 3.3052], [1.6526, 4.9578, 4.9578], [-0.0, 3.3052, 6.6104], [1.6526, 4.9578, 8.263], [-0.0, 3.3052, 9.9156], [1.6526, 4.9578, 11.5682], [-0.0, 6.6104, -0.0], [1.6526, 8.263, 1.6526], [-0.0, 6.6104, 3.3052], [1.6526, 8.263, 4.9578], [-0.0, 6.6104, 6.6104], [1.6526, 8.263, 8.263], [-0.0, 6.6104, 9.9156], [1.6526, 8.263, 11.5682], [-0.0, 9.9156, -0.0], [1.6526, 11.5682, 1.6526], [-0.0, 9.9156, 3.3052], [1.6526, 11.5682, 4.9578], [-0.0, 9.9156, 6.6104], [1.6526, 11.5682, 8.263], [-0.0, 9.9156, 9.9156], [1.6526, 11.5682, 11.5682], [3.3052, -0.0, -0.0], [4.9578, 1.6526, 1.6526], [3.3052, -0.0, 3.3052], [4.9578, 1.6526, 4.9578], [3.3052, -0.0, 6.6104], [4.9578, 1.6526, 8.263], [3.3052, -0.0, 9.9156], [4.9578, 1.6526, 11.5682], [3.3052, 3.3052, -0.0], [4.9578, 4.9578, 1.6526], [3.3052, 3.3052, 3.3052], [4.9578, 4.9578, 4.9578], [3.3052, 3.3052, 6.6104], [4.9578, 4.9578, 8.263], [3.3052, 3.3052, 9.9156], [4.9578, 4.9578, 11.5682], [3.3052, 6.6104, -0.0], [4.9578, 8.263, 1.6526], [3.3052, 6.6104, 3.3052], [4.9578, 8.263, 4.9578], [3.3052, 6.6104, 6.6104], [4.9578, 8.263, 8.263], [3.3052, 6.6104, 9.9156], [4.9578, 8.263, 11.5682], [3.3052, 9.9156, -0.0], [4.9578, 11.5682, 1.6526], [3.3052, 9.9156, 3.3052], [4.9578, 11.5682, 4.9578], [3.3052, 9.9156, 6.6104], [4.9578, 11.5682, 8.263], [3.3052, 9.9156, 9.9156], [4.9578, 11.5682, 11.5682], [6.6104, -0.0, -0.0], [8.263, 1.6526, 1.6526], [6.6104, -0.0, 3.3052], [8.263, 1.6526, 4.9578], [6.6104, -0.0, 6.6104], [8.263, 1.6526, 8.263], [6.6104, -0.0, 9.9156], [8.263, 1.6526, 11.5682], [6.6104, 3.3052, -0.0], [8.263, 4.9578, 1.6526], [6.6104, 3.3052, 3.3052], [8.263, 4.9578, 4.9578], [6.6104, 3.3052, 6.6104], [8.263, 4.9578, 8.263], [6.6104, 3.3052, 9.9156], [8.263, 4.9578, 11.5682], [6.6104, 6.6104, -0.0], [8.263, 8.263, 1.6526], [6.6104, 6.6104, 3.3052], [8.263, 8.263, 4.9578], [6.6104, 6.6104, 6.6104], [8.263, 8.263, 8.263], [6.6104, 6.6104, 9.9156], [8.263, 8.263, 11.5682], [6.6104, 9.9156, -0.0], [8.263, 11.5682, 1.6526], [6.6104, 9.9156, 3.3052], [8.263, 11.5682, 4.9578], [6.6104, 9.9156, 6.6104], [8.263, 11.5682, 8.263], [6.6104, 9.9156, 9.9156], [8.263, 11.5682, 11.5682], [9.9156, -0.0, -0.0], [11.5682, 1.6526, 1.6526], [9.9156, -0.0, 3.3052], [11.5682, 1.6526, 4.9578], [9.9156, -0.0, 6.6104], [11.5682, 1.6526, 8.263], [9.9156, -0.0, 9.9156], [11.5682, 1.6526, 11.5682], [9.9156, 3.3052, -0.0], [11.5682, 4.9578, 1.6526], [9.9156, 3.3052, 3.3052], [11.5682, 4.9578, 4.9578], [9.9156, 3.3052, 6.6104], [11.5682, 4.9578, 8.263], [9.9156, 3.3052, 9.9156], [11.5682, 4.9578, 11.5682], [9.9156, 6.6104, -0.0], [11.5682, 8.263, 1.6526], [9.9156, 6.6104, 3.3052], [11.5682, 8.263, 4.9578], [9.9156, 6.6104, 6.6104], [11.5682, 8.263, 8.263], [9.9156, 6.6104, 9.9156], [11.5682, 8.263, 11.5682], [9.9156, 9.9156, -0.0], [11.5682, 11.5682, 1.6526], [9.9156, 9.9156, 3.3052], [11.5682, 11.5682, 4.9578], [9.9156, 9.9156, 6.6104], [11.5682, 11.5682, 8.263], [9.9156, 9.9156, 9.9156], [11.5682, 11.5682, 11.5682]]}}, {"cell": "grain with one Cu", "site": "in place of one Ta, 14 neighbours at 2.84–3.32 Å and the next at 4.66", "energy_from_the_grain_eV": 0.0, "k_mesh": [4, 4, 4], "energy_eV": -1269558.724711375, "stress_GPa": [[0.4448, -0.0, -0.0], [-0.0, 0.4448, -0.0], [-0.0, -0.0, 0.4448]], "total_site_moment_bohr_magnetons": 0.0, "start_made_by": "relaxation in the learned potential PET-OMat", "start_angstrom": {"symbols": ["Cu", "Ta", "Ta", "Ta", "Ta", "Ta", "Ta", "Ta", "Ta", "Ta", "Ta", "Ta", "Ta", "Ta", "Ta", "Ta", "Ta", "Ta", "Ta", "Ta", "Ta", "Ta", "Ta", "Ta", "Ta", "Ta", "Ta", "Ta", "Ta", "Ta", "Ta", "Ta", "Ta", "Ta", "Ta", "Ta", "Ta", "Ta", "Ta", "Ta", "Ta", "Ta", "Ta", "Ta", "Ta", "Ta", "Ta", "Ta", "Ta", "Ta", "Ta", "Ta", "Ta", "Ta", "Ta", "Ta", "Ta", "Ta", "Ta", "Ta", "Ta", "Ta", "Ta", "Ta", "Ta", "Ta", "Ta", "Ta", "Ta", "Ta", "Ta", "Ta", "Ta", "Ta", "Ta", "Ta", "Ta", "Ta", "Ta", "Ta", "Ta", "Ta", "Ta", "Ta", "Ta", "Ta", "Ta", "Ta", "Ta", "Ta", "Ta", "Ta", "Ta", "Ta", "Ta", "Ta", "Ta", "Ta", "Ta", "Ta", "Ta", "Ta", "Ta", "Ta", "Ta", "Ta", "Ta", "Ta", "Ta", "Ta", "Ta", "Ta", "Ta", "Ta", "Ta", "Ta", "Ta", "Ta", "Ta", "Ta", "Ta", "Ta", "Ta", "Ta", "Ta", "Ta", "Ta", "Ta"], "cell": [[13.2208, 0.0, 0.0], [0.0, 13.2208, 0.0], [0.0, 0.0, 13.2208]], "positions": [[0.000457, 0.001355, 0.004553], [1.63472, 1.635618, 1.638816], [0.000457, 0.001355, 3.333542], [1.652366, 1.653264, 4.944228], [0.000457, 0.001355, 6.614953], [1.652366, 1.653264, 8.285677], [0.000457, 0.001355, 9.896363], [1.63472, 1.635618, 11.59109], [0.000457, 3.330345, 0.004553], [1.652366, 4.941031, 1.656461], [0.000457, 3.298241, 3.301438], [1.652691, 4.961295, 4.964492], [0.000457, 3.298803, 6.614953], [1.652691, 4.961295, 8.265413], [0.000457, 3.298241, 9.928467], [1.652366, 4.941031, 11.573444], [0.000457, 6.611755, 0.004553], [1.652366, 8.28248, 1.656461], [0.000457, 6.611755, 3.302], [1.652691, 8.262216, 4.964492], [0.000457, 6.611755, 6.614953], [1.652691, 8.262216, 8.265413], [0.000457, 6.611755, 9.927905], [1.652366, 8.28248, 11.573444], [0.000457, 9.893166, 0.004553], [1.63472, 11.587893, 1.638816], [0.000457, 9.92527, 3.301438], [1.652366, 11.570247, 4.944228], [0.000457, 9.924708, 6.614953], [1.652366, 11.570247, 8.285677], [0.000457, 9.92527, 9.928467], [1.63472, 11.587893, 11.59109], [3.329447, 0.001355, 0.004553], [4.940133, 1.653264, 1.656461], [3.297343, 0.001355, 3.301438], [4.960397, 1.65359, 4.964492], [3.297905, 0.001355, 6.614953], [4.960397, 1.65359, 8.265413], [3.297343, 0.001355, 9.928467], [4.940133, 1.653264, 11.573444], [3.297343, 3.298241, 0.004553], [4.960397, 4.961295, 1.656787], [3.301167, 3.302065, 3.305263], [4.957056, 4.957954, 4.961151], [3.300131, 3.301029, 6.614953], [4.957056, 4.957954, 8.268755], [3.301167, 3.302065, 9.924643], [4.960397, 4.961295, 11.573119], [3.297905, 6.611755, 0.004553], [4.960397, 8.262216, 1.656787], [3.300131, 6.611755, 3.304226], [4.957056, 8.265557, 4.961151], [3.309658, 6.611755, 6.614953], [4.957056, 8.265557, 8.268755], [3.300131, 6.611755, 9.925679], [4.960397, 8.262216, 11.573119], [3.297343, 9.92527, 0.004553], [4.940133, 11.570247, 1.656461], [3.301167, 9.921445, 3.305263], [4.960397, 11.569921, 4.964492], [3.300131, 9.922482, 6.614953], [4.960397, 11.569921, 8.265413], [3.301167, 9.921445, 9.924643], [4.940133, 11.570247, 11.573444], [6.610857, 0.001355, 0.004553], [8.281582, 1.653264, 1.656461], [6.610857, 0.001355, 3.302], [8.261318, 1.65359, 4.964492], [6.610857, 0.001355, 6.614953], [8.261318, 1.65359, 8.265413], [6.610857, 0.001355, 9.927905], [8.281582, 1.653264, 11.573444], [6.610857, 3.298803, 0.004553], [8.261318, 4.961295, 1.656787], [6.610857, 3.301029, 3.304226], [8.264659, 4.957954, 4.961151], [6.610857, 3.310556, 6.614953], [8.264659, 4.957954, 8.268755], [6.610857, 3.301029, 9.925679], [8.261318, 4.961295, 11.573119], [6.610857, 6.611755, 0.004553], [8.261318, 8.262216, 1.656787], [6.610857, 6.611755, 3.313754], [8.264659, 8.265557, 4.961151], [6.610857, 6.611755, 6.614953], [8.264659, 8.265557, 8.268755], [6.610857, 6.611755, 9.916152], [8.261318, 8.262216, 11.573119], [6.610857, 9.924708, 0.004553], [8.281582, 11.570247, 1.656461], [6.610857, 9.922482, 3.304226], [8.261318, 11.569921, 4.964492], [6.610857, 9.912955, 6.614953], [8.261318, 11.569921, 8.265413], [6.610857, 9.922482, 9.925679], [8.281582, 11.570247, 11.573444], [9.892268, 0.001355, 0.004553], [11.586994, 1.635618, 1.638816], [9.924372, 0.001355, 3.301438], [11.569349, 1.653264, 4.944228], [9.92381, 0.001355, 6.614953], [11.569349, 1.653264, 8.285677], [9.924372, 0.001355, 9.928467], [11.586994, 1.635618, 11.59109], [9.924372, 3.298241, 0.004553], [11.569349, 4.941031, 1.656461], [9.920547, 3.302065, 3.305263], [11.569023, 4.961295, 4.964492], [9.921584, 3.301029, 6.614953], [11.569023, 4.961295, 8.265413], [9.920547, 3.302065, 9.924643], [11.569349, 4.941031, 11.573444], [9.92381, 6.611755, 0.004553], [11.569349, 8.28248, 1.656461], [9.921584, 6.611755, 3.304226], [11.569023, 8.262216, 4.964492], [9.912056, 6.611755, 6.614953], [11.569023, 8.262216, 8.265413], [9.921584, 6.611755, 9.925679], [11.569349, 8.28248, 11.573444], [9.924372, 9.92527, 0.004553], [11.586994, 11.587893, 1.638816], [9.920547, 9.921445, 3.305263], [11.569349, 11.570247, 4.944228], [9.921584, 9.922482, 6.614953], [11.569349, 11.570247, 8.285677], [9.920547, 9.921445, 9.924643], [11.586994, 11.587893, 11.59109]]}, "relaxed_by_dft_angstrom": {"symbols": ["Cu", "Ta", "Ta", "Ta", "Ta", "Ta", "Ta", "Ta", "Ta", "Ta", "Ta", "Ta", "Ta", "Ta", "Ta", "Ta", "Ta", "Ta", "Ta", "Ta", "Ta", "Ta", "Ta", "Ta", "Ta", "Ta", "Ta", "Ta", "Ta", "Ta", "Ta", "Ta", "Ta", "Ta", "Ta", "Ta", "Ta", "Ta", "Ta", "Ta", "Ta", "Ta", "Ta", "Ta", "Ta", "Ta", "Ta", "Ta", "Ta", "Ta", "Ta", "Ta", "Ta", "Ta", "Ta", "Ta", "Ta", "Ta", "Ta", "Ta", "Ta", "Ta", "Ta", "Ta", "Ta", "Ta", "Ta", "Ta", "Ta", "Ta", "Ta", "Ta", "Ta", "Ta", "Ta", "Ta", "Ta", "Ta", "Ta", "Ta", "Ta", "Ta", "Ta", "Ta", "Ta", "Ta", "Ta", "Ta", "Ta", "Ta", "Ta", "Ta", "Ta", "Ta", "Ta", "Ta", "Ta", "Ta", "Ta", "Ta", "Ta", "Ta", "Ta", "Ta", "Ta", "Ta", "Ta", "Ta", "Ta", "Ta", "Ta", "Ta", "Ta", "Ta", "Ta", "Ta", "Ta", "Ta", "Ta", "Ta", "Ta", "Ta", "Ta", "Ta", "Ta", "Ta", "Ta", "Ta"], "cell": [[13.2208, 0.0, 0.0], [0.0, 13.2208, 0.0], [0.0, 0.0, 13.2208]], "positions": [[0.000457, 0.001355, 0.004553], [1.640528, 1.641426, 1.644623], [0.000457, 0.001355, 3.326243], [1.650087, 1.650985, 4.946419], [0.000457, 0.001355, 6.614953], [1.650087, 1.650985, 8.283487], [0.000457, 0.001355, 9.903662], [1.640528, 1.641426, 11.585282], [0.000457, 3.323046, 0.004553], [1.650087, 4.943221, 1.654182], [0.000457, 3.295837, 3.299035], [1.651619, 4.957244, 4.960441], [0.000457, 3.302018, 6.614953], [1.651619, 4.957244, 8.269465], [0.000457, 3.295837, 9.930871], [1.650087, 4.943221, 11.575723], [0.000457, 6.611755, 0.004553], [1.650087, 8.280289, 1.654182], [0.000457, 6.611755, 3.305215], [1.651619, 8.266267, 4.960441], [0.000457, 6.611755, 6.614953], [1.651619, 8.266267, 8.269465], [0.000457, 6.611755, 9.92469], [1.650087, 8.280289, 11.575723], [0.000457, 9.900465, 0.004553], [1.640528, 11.582085, 1.644623], [0.000457, 9.927673, 3.299035], [1.650087, 11.572526, 4.946419], [0.000457, 9.921493, 6.614953], [1.650087, 11.572526, 8.283487], [0.000457, 9.927673, 9.930871], [1.640528, 11.582085, 11.585282], [3.322148, 0.001355, 0.004553], [4.942323, 1.650985, 1.654182], [3.294939, 0.001355, 3.299035], [4.956345, 1.652517, 4.960441], [3.30112, 0.001355, 6.614953], [4.956345, 1.652517, 8.269465], [3.294939, 0.001355, 9.930871], [4.942323, 1.650985, 11.575723], [3.294939, 3.295837, 0.004553], [4.956345, 4.957244, 1.655715], [3.299284, 3.300182, 3.303379], [4.957978, 4.958876, 4.962074], [3.298202, 3.2991, 6.614953], [4.957978, 4.958876, 8.267832], [3.299284, 3.300182, 9.926526], [4.956345, 4.957244, 11.574191], [3.30112, 6.611755, 0.004553], [4.956345, 8.266267, 1.655715], [3.298202, 6.611755, 3.302298], [4.957978, 8.264634, 4.962074], [3.306281, 6.611755, 6.614953], [4.957978, 8.264634, 8.267832], [3.298202, 6.611755, 9.927608], [4.956345, 8.266267, 11.574191], [3.294939, 9.927673, 0.004553], [4.942323, 11.572526, 1.654182], [3.299284, 9.923329, 3.303379], [4.956345, 11.570993, 4.960441], [3.298202, 9.92441, 6.614953], [4.956345, 11.570993, 8.269465], [3.299284, 9.923329, 9.926526], [4.942323, 11.572526, 11.575723], [6.610857, 0.001355, 0.004553], [8.279391, 1.650985, 1.654182], [6.610857, 0.001355, 3.305215], [8.265369, 1.652517, 4.960441], [6.610857, 0.001355, 6.614953], [8.265369, 1.652517, 8.269465], [6.610857, 0.001355, 9.92469], [8.279391, 1.650985, 11.575723], [6.610857, 3.302018, 0.004553], [8.265369, 4.957244, 1.655715], [6.610857, 3.2991, 3.302298], [8.263736, 4.958876, 4.962074], [6.610857, 3.307179, 6.614953], [8.263736, 4.958876, 8.267832], [6.610857, 3.2991, 9.927608], [8.265369, 4.957244, 11.574191], [6.610857, 6.611755, 0.004553], [8.265369, 8.266267, 1.655715], [6.610857, 6.611755, 3.310377], [8.263736, 8.264634, 4.962074], [6.610857, 6.611755, 6.614953], [8.263736, 8.264634, 8.267832], [6.610857, 6.611755, 9.919529], [8.265369, 8.266267, 11.574191], [6.610857, 9.921493, 0.004553], [8.279391, 11.572526, 1.654182], [6.610857, 9.92441, 3.302298], [8.265369, 11.570993, 4.960441], [6.610857, 9.916332, 6.614953], [8.265369, 11.570993, 8.269465], [6.610857, 9.92441, 9.927608], [8.279391, 11.572526, 11.575723], [9.899567, 0.001355, 0.004553], [11.581187, 1.641426, 1.644623], [9.926775, 0.001355, 3.299035], [11.571628, 1.650985, 4.946419], [9.920595, 0.001355, 6.614953], [11.571628, 1.650985, 8.283487], [9.926775, 0.001355, 9.930871], [11.581187, 1.641426, 11.585282], [9.926775, 3.295837, 0.004553], [11.571628, 4.943221, 1.654182], [9.922431, 3.300182, 3.303379], [11.570095, 4.957244, 4.960441], [9.923512, 3.2991, 6.614953], [11.570095, 4.957244, 8.269465], [9.922431, 3.300182, 9.926526], [11.571628, 4.943221, 11.575723], [9.920595, 6.611755, 0.004553], [11.571628, 8.280289, 1.654182], [9.923512, 6.611755, 3.302298], [11.570095, 8.266267, 4.960441], [9.915434, 6.611755, 6.614953], [11.570095, 8.266267, 8.269465], [9.923512, 6.611755, 9.927608], [11.571628, 8.280289, 11.575723], [9.926775, 9.927673, 0.004553], [11.581187, 11.582085, 1.644623], [9.922431, 9.923329, 3.303379], [11.571628, 11.572526, 4.946419], [9.923512, 9.92441, 6.614953], [11.571628, 11.572526, 8.283487], [9.922431, 9.923329, 9.926526], [11.581187, 11.582085, 11.585282]]}}, {"cell": "clean Σ11(332) tilt boundary", "k_mesh": [4, 6, 1], "energy_eV": -795537.3763485311, "stress_GPa": [[-1.1712, 0.0, -0.0], [0.0, -0.2354, -0.0], [-0.0, -0.0, 0.5971]], "total_site_moment_bohr_magnetons": 0.0, "start_made_by": "relaxation in the learned potential PET-OMat", "start_angstrom": {"symbols": ["Ta", "Ta", "Ta", "Ta", "Ta", "Ta", "Ta", "Ta", "Ta", "Ta", "Ta", "Ta", "Ta", "Ta", "Ta", "Ta", "Ta", "Ta", "Ta", "Ta", "Ta", "Ta", "Ta", "Ta", "Ta", "Ta", "Ta", "Ta", "Ta", "Ta", "Ta", "Ta", "Ta", "Ta", "Ta", "Ta", "Ta", "Ta", "Ta", "Ta", "Ta", "Ta", "Ta", "Ta", "Ta", "Ta", "Ta", "Ta", "Ta", "Ta", "Ta", "Ta", "Ta", "Ta", "Ta", "Ta", "Ta", "Ta", "Ta", "Ta", "Ta", "Ta", "Ta", "Ta", "Ta", "Ta", "Ta", "Ta", "Ta", "Ta", "Ta", "Ta", "Ta", "Ta", "Ta", "Ta", "Ta", "Ta", "Ta", "Ta"], "cell": [[9.348517, -0.0, 0.0], [0.0, 5.481054, 0.0], [0.0, 0.0, 28.438871]], "positions": [[5.85317, 3.288017, 21.998238], [8.190299, 1.697845, 22.157247], [5.85317, 0.303761, 23.309575], [8.190299, 4.204985, 23.75922], [5.85317, 2.772866, 24.645534], [8.190299, 1.244891, 25.220324], [5.85317, 5.255271, 26.006333], [8.190299, 3.755041, 26.669525], [5.85317, 2.259734, 27.398179], [8.190299, 0.774273, 28.089296], [1.178911, 4.753083, 0.368578], [3.51604, 3.267622, 1.059695], [1.178911, 1.772315, 1.788349], [3.51604, 0.272085, 2.45154], [1.178911, 4.282465, 3.23755], [3.51604, 2.75449, 3.81234], [1.178911, 1.322371, 4.698653], [3.51604, 5.223596, 5.148298], [1.178911, 3.829511, 6.300626], [3.51604, 2.239339, 6.459635], [5.85317, 0.54749, 20.679071], [3.51604, 4.438372, 20.520062], [5.85317, 3.044288, 19.367734], [3.51604, 1.464458, 18.918089], [5.85317, 0.032339, 18.031776], [3.51604, 3.985418, 17.456985], [5.85317, 2.514744, 16.670976], [3.51604, 1.014514, 16.007784], [5.85317, 5.000261, 15.27913], [3.51604, 3.5148, 14.588013], [5.85317, 2.012556, 13.86986], [3.51604, 0.527095, 13.178743], [5.85317, 4.512842, 12.450089], [3.51604, 3.012612, 11.786898], [5.85317, 1.541938, 11.000888], [3.51604, 5.495017, 10.426098], [5.85317, 4.062898, 9.539785], [3.51604, 2.483068, 9.09014], [5.85317, 1.088984, 7.937812], [3.51604, 4.979866, 7.778803], [1.178911, 3.288017, 21.998238], [3.51604, 1.697845, 22.157247], [1.178911, 0.303761, 23.309575], [3.51604, 4.204985, 23.75922], [1.178911, 2.772866, 24.645534], [3.51604, 1.244891, 25.220324], [1.178911, 5.255271, 26.006333], [3.51604, 3.755041, 26.669525], [1.178911, 2.259734, 27.398179], [3.51604, 0.774273, 28.089296], [5.85317, 4.753083, 0.368578], [8.190299, 3.267622, 1.059695], [5.85317, 1.772315, 1.788349], [8.190299, 0.272085, 2.45154], [5.85317, 4.282465, 3.23755], [8.190299, 2.75449, 3.81234], [5.85317, 1.322371, 4.698653], [8.190299, 5.223596, 5.148298], [5.85317, 3.829511, 6.300626], [8.190299, 2.239339, 6.459635], [1.178911, 0.54749, 20.679071], [8.190299, 4.438372, 20.520062], [1.178911, 3.044288, 19.367734], [8.190299, 1.464458, 18.918089], [1.178911, 0.032339, 18.031776], [8.190299, 3.985418, 17.456985], [1.178911, 2.514744, 16.670976], [8.190299, 1.014514, 16.007784], [1.178911, 5.000261, 15.27913], [8.190299, 3.5148, 14.588013], [1.178911, 2.012556, 13.86986], [8.190299, 0.527095, 13.178743], [1.178911, 4.512842, 12.450089], [8.190299, 3.012612, 11.786898], [1.178911, 1.541938, 11.000888], [8.190299, 5.495017, 10.426098], [1.178911, 4.062898, 9.539785], [8.190299, 2.483068, 9.09014], [1.178911, 1.088984, 7.937812], [8.190299, 4.979866, 7.778803]]}, "relaxed_by_dft_angstrom": {"symbols": ["Ta", "Ta", "Ta", "Ta", "Ta", "Ta", "Ta", "Ta", "Ta", "Ta", "Ta", "Ta", "Ta", "Ta", "Ta", "Ta", "Ta", "Ta", "Ta", "Ta", "Ta", "Ta", "Ta", "Ta", "Ta", "Ta", "Ta", "Ta", "Ta", "Ta", "Ta", "Ta", "Ta", "Ta", "Ta", "Ta", "Ta", "Ta", "Ta", "Ta", "Ta", "Ta", "Ta", "Ta", "Ta", "Ta", "Ta", "Ta", "Ta", "Ta", "Ta", "Ta", "Ta", "Ta", "Ta", "Ta", "Ta", "Ta", "Ta", "Ta", "Ta", "Ta", "Ta", "Ta", "Ta", "Ta", "Ta", "Ta", "Ta", "Ta", "Ta", "Ta", "Ta", "Ta", "Ta", "Ta", "Ta", "Ta", "Ta", "Ta"], "cell": [[9.348517, 0.0, 0.0], [0.0, 5.481054, 0.0], [0.0, 0.0, 28.438871]], "positions": [[5.85317, 3.276907, 22.007312], [8.190299, 1.690925, 22.125969], [5.85317, 0.286751, 23.280063], [8.190299, 4.209502, 23.778379], [5.85317, 2.76092, 24.634595], [8.190299, 1.24872, 25.24678], [5.85317, 5.25203, 25.992654], [8.190299, 3.761861, 26.69059], [5.85317, 2.259478, 27.392755], [8.190299, 0.776285, 28.102519], [1.178911, 4.751072, 0.355355], [3.51604, 3.267878, 1.065118], [1.178911, 1.765496, 1.767283], [3.51604, 0.275326, 2.46522], [1.178911, 4.278636, 3.211094], [3.51604, 2.766436, 3.823278], [1.178911, 1.317854, 4.679494], [3.51604, 5.240605, 5.17781], [1.178911, 3.836431, 6.331905], [3.51604, 2.250449, 6.450561], [5.85317, 0.53638, 20.669997], [3.51604, 4.431452, 20.55134], [5.85317, 3.027278, 19.397246], [3.51604, 1.468975, 18.89893], [5.85317, 0.020393, 18.042714], [3.51604, 3.989247, 17.430529], [5.85317, 2.511503, 16.684655], [3.51604, 1.021334, 15.986719], [5.85317, 5.000005, 15.284554], [3.51604, 3.516812, 14.57479], [5.85317, 2.010545, 13.883083], [3.51604, 0.527351, 13.17332], [5.85317, 4.506023, 12.471155], [3.51604, 3.015853, 11.773218], [5.85317, 1.538109, 11.027344], [3.51604, 5.506963, 10.41516], [5.85317, 4.058381, 9.558944], [3.51604, 2.500078, 9.060628], [5.85317, 1.095904, 7.906533], [3.51604, 4.990976, 7.787877], [1.178911, 3.276907, 22.007312], [3.51604, 1.690925, 22.125969], [1.178911, 0.286751, 23.280063], [3.51604, 4.209502, 23.778379], [1.178911, 2.76092, 24.634595], [3.51604, 1.24872, 25.24678], [1.178911, 5.25203, 25.992654], [3.51604, 3.761861, 26.69059], [1.178911, 2.259478, 27.392755], [3.51604, 0.776285, 28.102519], [5.85317, 4.751072, 0.355355], [8.190299, 3.267878, 1.065118], [5.85317, 1.765496, 1.767283], [8.190299, 0.275326, 2.46522], [5.85317, 4.278636, 3.211094], [8.190299, 2.766436, 3.823278], [5.85317, 1.317854, 4.679494], [8.190299, 5.240605, 5.17781], [5.85317, 3.836431, 6.331905], [8.190299, 2.250449, 6.450561], [1.178911, 0.53638, 20.669997], [8.190299, 4.431452, 20.55134], [1.178911, 3.027278, 19.397246], [8.190299, 1.468975, 18.89893], [1.178911, 0.020393, 18.042714], [8.190299, 3.989247, 17.430529], [1.178911, 2.511503, 16.684655], [8.190299, 1.021334, 15.986719], [1.178911, 5.000005, 15.284554], [8.190299, 3.516812, 14.57479], [1.178911, 2.010545, 13.883083], [8.190299, 0.527351, 13.17332], [1.178911, 4.506023, 12.471155], [8.190299, 3.015853, 11.773218], [1.178911, 1.538109, 11.027344], [8.190299, 5.506963, 10.41516], [1.178911, 4.058381, 9.558944], [8.190299, 2.500078, 9.060628], [1.178911, 1.095904, 7.906533], [8.190299, 4.990976, 7.787877]]}}, {"cell": "Σ11(332) tilt boundary with one Cu", "site": "in place of one Ta, 0.1 Å from site 1, with like sites only 3.05 Å apart, 12 neighbours at 2.60–3.30 Å and the next at 4.36", "energy_from_the_grain_eV": -0.938, "k_mesh": [4, 6, 1], "energy_eV": -792224.5504992858, "stress_GPa": [[-0.1798, -0.0, -0.0], [-0.0, 0.7531, -0.2091], [-0.0, -0.2091, 1.7561]], "total_site_moment_bohr_magnetons": 0.0, "start_made_by": "relaxation in the learned potential PET-OMat", "start_angstrom": {"symbols": ["Ta", "Ta", "Ta", "Ta", "Ta", "Ta", "Ta", "Ta", "Ta", "Ta", "Ta", "Ta", "Ta", "Ta", "Ta", "Ta", "Ta", "Ta", "Ta", "Ta", "Ta", "Ta", "Ta", "Ta", "Ta", "Ta", "Ta", "Ta", "Ta", "Ta", "Ta", "Ta", "Ta", "Ta", "Ta", "Ta", "Ta", "Ta", "Ta", "Ta", "Ta", "Ta", "Ta", "Ta", "Ta", "Ta", "Ta", "Ta", "Ta", "Ta", "Ta", "Ta", "Ta", "Ta", "Ta", "Ta", "Ta", "Ta", "Ta", "Cu", "Ta", "Ta", "Ta", "Ta", "Ta", "Ta", "Ta", "Ta", "Ta", "Ta", "Ta", "Ta", "Ta", "Ta", "Ta", "Ta", "Ta", "Ta", "Ta", "Ta"], "cell": [[9.348517, 0.0, 0.0], [0.0, 5.481054, 0.0], [0.0, 0.0, 28.438871]], "positions": [[5.856168, 3.227787, 21.987391], [8.193998, 1.63762, 22.204452], [5.856638, 0.217075, 23.264898], [8.193998, 4.15108, 23.814262], [5.856428, 2.690926, 24.635165], [8.193998, 1.189826, 25.28014], [5.857974, 5.182626, 26.00416], [8.193998, 3.697837, 26.721], [5.856969, 2.18893, 27.418637], [8.193998, 0.707285, 28.130199], [1.184232, 4.683773, 0.386734], [3.51974, 3.19003, 1.092554], [1.17069, 1.702559, 1.819323], [3.51974, 0.196844, 2.481178], [1.159887, 4.200391, 3.277518], [3.51974, 2.681452, 3.832825], [1.16465, 1.240066, 4.770784], [3.51974, 5.181558, 5.172885], [1.113639, 3.795129, 6.420036], [3.51974, 2.288727, 6.428006], [5.856778, 0.581637, 20.64504], [3.51974, 4.472428, 20.618826], [5.857713, 3.104119, 19.370399], [3.51974, 1.533744, 18.91872], [5.85767, 0.094821, 18.018769], [3.51974, 4.050062, 17.430947], [5.857539, 2.582116, 16.662579], [3.51974, 1.086576, 15.976562], [5.859552, 5.070959, 15.265282], [3.51974, 3.586846, 14.556639], [5.859266, 2.081106, 13.861137], [3.51974, 0.59871, 13.149604], [5.85965, 4.578969, 12.451268], [3.51974, 3.090795, 11.74427], [5.874247, 1.613814, 11.007143], [3.51974, 5.588165, 10.38321], [5.882451, 4.115766, 9.537093], [3.51974, 2.579827, 9.019738], [5.873413, 1.169854, 7.944469], [3.51974, 5.078596, 7.755839], [1.183311, 3.227787, 21.987391], [3.51974, 1.635031, 22.209298], [1.182842, 0.217075, 23.264898], [3.51974, 4.150506, 23.814807], [1.183051, 2.690926, 24.635165], [3.51974, 1.188111, 25.283115], [1.181506, 5.182626, 26.00416], [3.51974, 3.697408, 26.720331], [1.18251, 2.18893, 27.418637], [3.51974, 0.704292, 28.133849], [5.855247, 4.683773, 0.386734], [8.193998, 3.190628, 1.088188], [5.868789, 1.702559, 1.819323], [8.193998, 0.198356, 2.495755], [5.879592, 4.200391, 3.277518], [8.193998, 2.668641, 3.848828], [5.874829, 1.240066, 4.770784], [8.193998, 5.151431, 5.144756], [5.92584, 3.795129, 6.420036], [8.193998, 2.125127, 6.396097], [1.182702, 0.581637, 20.64504], [8.193998, 4.47212, 20.61468], [1.181767, 3.104119, 19.370399], [8.193998, 1.533231, 18.916169], [1.18181, 0.094821, 18.018769], [8.193998, 4.050829, 17.427584], [1.18194, 2.582116, 16.662579], [8.193998, 1.089212, 15.974157], [1.179928, 5.070959, 15.265282], [8.193998, 3.588939, 14.54779], [1.180213, 2.081106, 13.861137], [8.193998, 0.605334, 13.139574], [1.17983, 4.578969, 12.451268], [8.193998, 3.095522, 11.72549], [1.165232, 1.613814, 11.007143], [8.193998, 5.598847, 10.336376], [1.157029, 4.115766, 9.537093], [8.193998, 2.587398, 8.94879], [1.166066, 1.169854, 7.944469], [8.193998, 5.074505, 7.733493]]}, "relaxed_by_dft_angstrom": {"symbols": ["Ta", "Ta", "Ta", "Ta", "Ta", "Ta", "Ta", "Ta", "Ta", "Ta", "Ta", "Ta", "Ta", "Ta", "Ta", "Ta", "Ta", "Ta", "Ta", "Ta", "Ta", "Ta", "Ta", "Ta", "Ta", "Ta", "Ta", "Ta", "Ta", "Ta", "Ta", "Ta", "Ta", "Ta", "Ta", "Ta", "Ta", "Ta", "Ta", "Ta", "Ta", "Ta", "Ta", "Ta", "Ta", "Ta", "Ta", "Ta", "Ta", "Ta", "Ta", "Ta", "Ta", "Ta", "Ta", "Ta", "Ta", "Ta", "Ta", "Cu", "Ta", "Ta", "Ta", "Ta", "Ta", "Ta", "Ta", "Ta", "Ta", "Ta", "Ta", "Ta", "Ta", "Ta", "Ta", "Ta", "Ta", "Ta", "Ta", "Ta"], "cell": [[9.348517, 0.0, 0.0], [0.0, 5.481054, 0.0], [0.0, 0.0, 28.438871]], "positions": [[5.855979, 3.253661, 21.998472], [8.193998, 1.666086, 22.175782], [5.855365, 0.244316, 23.279561], [8.193998, 4.165481, 23.813043], [5.854906, 2.712815, 24.643128], [8.193998, 1.204872, 25.270733], [5.858029, 5.19866, 26.011212], [8.193998, 3.712678, 26.715402], [5.855635, 2.203698, 27.423985], [8.193998, 0.717437, 28.123161], [1.181459, 4.690576, 0.390741], [3.51974, 3.197526, 1.104957], [1.174207, 1.708201, 1.829402], [3.51974, 0.195227, 2.484906], [1.161741, 4.19871, 3.284933], [3.51974, 2.676652, 3.841698], [1.155859, 1.241248, 4.793577], [3.51974, 5.202751, 5.157321], [1.078885, 3.802386, 6.381023], [3.51974, 2.371635, 6.449912], [5.856586, 0.559834, 20.660736], [3.51974, 4.451825, 20.585419], [5.858834, 3.069476, 19.378713], [3.51974, 1.505245, 18.905772], [5.855846, 0.067367, 18.027257], [3.51974, 4.033504, 17.420917], [5.856666, 2.564021, 16.666885], [3.51974, 1.077349, 15.972548], [5.860004, 5.060942, 15.265], [3.51974, 3.580922, 14.553998], [5.860547, 2.080652, 13.853573], [3.51974, 0.595272, 13.143596], [5.863023, 4.575864, 12.439125], [3.51974, 3.080228, 11.750695], [5.868429, 1.603012, 10.989876], [3.51974, 5.560667, 10.385266], [5.877617, 4.103477, 9.525247], [3.51974, 2.563534, 9.047327], [5.892932, 1.165849, 7.960686], [3.51974, 5.118772, 7.749529], [1.1835, 3.253661, 21.998472], [3.51974, 1.663003, 22.182917], [1.184114, 0.244316, 23.279561], [3.51974, 4.168425, 23.814463], [1.184574, 2.712815, 24.643128], [3.51974, 1.204304, 25.282879], [1.18145, 5.19866, 26.011212], [3.51974, 3.710936, 26.723072], [1.183844, 2.203698, 27.423985], [3.51974, 0.716954, 28.140559], [5.85802, 4.690576, 0.390741], [8.193998, 3.198882, 1.090607], [5.865272, 1.708201, 1.829402], [8.193998, 0.206348, 2.486935], [5.877739, 4.19871, 3.284933], [8.193998, 2.667832, 3.85692], [5.88362, 1.241248, 4.793577], [8.193998, 5.150129, 5.118962], [5.960594, 3.802386, 6.381023], [8.193998, 2.112461, 6.403491], [1.182893, 0.559834, 20.660736], [8.193998, 4.451367, 20.589252], [1.180645, 3.069476, 19.378713], [8.193998, 1.501813, 18.906697], [1.183634, 0.067367, 18.027257], [8.193998, 4.029757, 17.422258], [1.182814, 2.564021, 16.666885], [8.193998, 1.079064, 15.976991], [1.179475, 5.060942, 15.265], [8.193998, 3.587313, 14.553971], [1.178933, 2.080652, 13.853573], [8.193998, 0.599311, 13.138497], [1.176457, 4.575864, 12.439125], [8.193998, 3.084942, 11.73174], [1.17105, 1.603012, 10.989876], [8.193998, 5.588534, 10.340953], [1.161863, 4.103477, 9.525247], [8.193998, 2.568287, 8.95951], [1.146547, 1.165849, 7.960686], [8.193998, 5.061465, 7.727715]]}}, {"cell": "clean Σ5(310) tilt boundary", "k_mesh": [3, 3, 2], "energy_eV": -1073966.1591123475, "stress_GPa": [[4.445, -0.6152, -0.0], [-0.6152, 2.4712, -0.0], [-0.0, -0.0, -0.3537]], "total_site_moment_bohr_magnetons": 0.0, "start_made_by": "relaxation in the learned potential PET-OMat", "start_angstrom": {"symbols": ["Ta", "Ta", "Ta", "Ta", "Ta", "Ta", "Ta", "Ta", "Ta", "Ta", "Ta", "Ta", "Ta", "Ta", "Ta", "Ta", "Ta", "Ta", "Ta", "Ta", "Ta", "Ta", "Ta", "Ta", "Ta", "Ta", "Ta", "Ta", "Ta", "Ta", "Ta", "Ta", "Ta", "Ta", "Ta", "Ta", "Ta", "Ta", "Ta", "Ta", "Ta", "Ta", "Ta", "Ta", "Ta", "Ta", "Ta", "Ta", "Ta", "Ta", "Ta", "Ta", "Ta", "Ta", "Ta", "Ta", "Ta", "Ta", "Ta", "Ta", "Ta", "Ta", "Ta", "Ta", "Ta", "Ta", "Ta", "Ta", "Ta", "Ta", "Ta", "Ta", "Ta", "Ta", "Ta", "Ta", "Ta", "Ta", "Ta", "Ta", "Ta", "Ta", "Ta", "Ta", "Ta", "Ta", "Ta", "Ta", "Ta", "Ta", "Ta", "Ta", "Ta", "Ta", "Ta", "Ta", "Ta", "Ta", "Ta", "Ta", "Ta", "Ta", "Ta", "Ta", "Ta", "Ta", "Ta", "Ta"], "cell": [[9.9156, 0.0, 0.0], [0.0, 10.45196, 0.0], [0.0, 0.0, 19.384134]], "positions": [[1.905677, 3.169323, 15.113275], [3.270764, 1.072866, 16.340495], [3.306898, 4.195458, 17.277204], [1.675744, 2.128927, 18.342843], [9.922451, 0.007897, 19.390489], [3.295758, 3.112848, 1.054], [1.664604, 1.046316, 2.11964], [1.700738, 4.168909, 3.056348], [3.065825, 2.072451, 4.283569], [1.079377, 0.556333, 13.975636], [4.097064, 3.685856, 12.748415], [2.480598, 1.582468, 11.811707], [2.502044, 4.741917, 10.746067], [0.833151, 2.620887, 9.698422], [2.469458, 0.499858, 8.650776], [2.490904, 3.659306, 7.585136], [0.874438, 1.555919, 6.648428], [3.892125, 4.685441, 5.421208], [3.558277, 8.395303, 15.113275], [4.923364, 6.298846, 16.340495], [4.959498, 9.421438, 17.277204], [3.328344, 7.354907, 18.342843], [1.659451, 5.233877, 19.390489], [4.948358, 8.338828, 1.054], [3.317204, 6.272296, 2.11964], [3.353338, 9.394889, 3.056348], [4.718425, 7.298431, 4.283569], [2.731977, 5.782313, 13.975636], [5.749664, 8.911836, 12.748415], [4.133198, 6.808448, 11.811707], [4.154644, 9.967897, 10.746067], [2.485751, 7.846867, 9.698422], [4.122058, 5.725838, 8.650776], [4.143504, 8.885286, 7.585136], [2.527038, 6.781899, 6.648428], [5.544725, 9.911421, 5.421208], [5.210877, 3.169323, 15.113275], [6.575964, 1.072866, 16.340495], [6.612098, 4.195458, 17.277204], [4.980944, 2.128927, 18.342843], [3.312051, 0.007897, 19.390489], [6.600958, 3.112848, 1.054], [4.969804, 1.046316, 2.11964], [5.005938, 4.168909, 3.056348], [6.371025, 2.072451, 4.283569], [4.384577, 0.556333, 13.975636], [7.402264, 3.685856, 12.748415], [5.785798, 1.582468, 11.811707], [5.807244, 4.741917, 10.746067], [4.138351, 2.620887, 9.698422], [5.774658, 0.499858, 8.650776], [5.796104, 3.659306, 7.585136], [4.179638, 1.555919, 6.648428], [7.197325, 4.685441, 5.421208], [6.863477, 8.395303, 15.113275], [8.228564, 6.298846, 16.340495], [8.264698, 9.421438, 17.277204], [6.633544, 7.354907, 18.342843], [4.964651, 5.233877, 19.390489], [8.253558, 8.338828, 1.054], [6.622404, 6.272296, 2.11964], [6.658538, 9.394889, 3.056348], [8.023625, 7.298431, 4.283569], [6.037177, 5.782313, 13.975636], [9.054864, 8.911836, 12.748415], [7.438398, 6.808448, 11.811707], [7.459844, 9.967897, 10.746067], [5.790951, 7.846867, 9.698422], [7.427258, 5.725838, 8.650776], [7.448704, 8.885286, 7.585136], [5.832238, 6.781899, 6.648428], [8.849925, 9.911421, 5.421208], [8.516077, 3.169323, 15.113275], [9.881164, 1.072866, 16.340495], [9.917298, 4.195458, 17.277204], [8.286144, 2.128927, 18.342843], [6.617251, 0.007897, 19.390489], [9.906158, 3.112848, 1.054], [8.275004, 1.046316, 2.11964], [8.311138, 4.168909, 3.056348], [9.676225, 2.072451, 4.283569], [7.689777, 0.556333, 13.975636], [0.791864, 3.685856, 12.748415], [9.090998, 1.582468, 11.811707], [9.112444, 4.741917, 10.746067], [7.443551, 2.620887, 9.698422], [9.079858, 0.499858, 8.650776], [9.101304, 3.659306, 7.585136], [7.484838, 1.555919, 6.648428], [0.586925, 4.685441, 5.421208], [0.253077, 8.395303, 15.113275], [1.618164, 6.298846, 16.340495], [1.654298, 9.421438, 17.277204], [0.023144, 7.354907, 18.342843], [8.269851, 5.233877, 19.390489], [1.643158, 8.338828, 1.054], [9.927604, 6.272296, 2.11964], [0.048138, 9.394889, 3.056348], [1.413225, 7.298431, 4.283569], [9.342377, 5.782313, 13.975636], [2.444464, 8.911836, 12.748415], [0.827998, 6.808448, 11.811707], [0.849444, 9.967897, 10.746067], [9.096151, 7.846867, 9.698422], [0.816858, 5.725838, 8.650776], [0.838304, 8.885286, 7.585136], [9.137438, 6.781899, 6.648428], [2.239525, 9.911421, 5.421208]]}, "relaxed_by_dft_angstrom": {"symbols": ["Ta", "Ta", "Ta", "Ta", "Ta", "Ta", "Ta", "Ta", "Ta", "Ta", "Ta", "Ta", "Ta", "Ta", "Ta", "Ta", "Ta", "Ta", "Ta", "Ta", "Ta", "Ta", "Ta", "Ta", "Ta", "Ta", "Ta", "Ta", "Ta", "Ta", "Ta", "Ta", "Ta", "Ta", "Ta", "Ta", "Ta", "Ta", "Ta", "Ta", "Ta", "Ta", "Ta", "Ta", "Ta", "Ta", "Ta", "Ta", "Ta", "Ta", "Ta", "Ta", "Ta", "Ta", "Ta", "Ta", "Ta", "Ta", "Ta", "Ta", "Ta", "Ta", "Ta", "Ta", "Ta", "Ta", "Ta", "Ta", "Ta", "Ta", "Ta", "Ta", "Ta", "Ta", "Ta", "Ta", "Ta", "Ta", "Ta", "Ta", "Ta", "Ta", "Ta", "Ta", "Ta", "Ta", "Ta", "Ta", "Ta", "Ta", "Ta", "Ta", "Ta", "Ta", "Ta", "Ta", "Ta", "Ta", "Ta", "Ta", "Ta", "Ta", "Ta", "Ta", "Ta", "Ta", "Ta", "Ta"], "cell": [[9.9156, 0.0, 0.0], [0.0, 10.45196, 0.0], [0.0, 0.0, 19.384134]], "positions": [[1.894236, 3.07881, 15.076923], [3.283706, 1.064273, 16.367725], [3.313852, 4.16955, 17.258926], [1.668382, 2.124021, 18.364263], [9.922451, 0.007897, 19.390489], [3.30312, 3.117753, 1.03258], [1.65765, 1.072225, 2.137918], [1.687796, 4.177501, 3.029118], [3.077266, 2.162964, 4.31992], [1.067936, 0.46582, 14.011987], [4.110006, 3.677263, 12.721185], [2.487552, 1.55656, 11.829985], [2.494682, 4.737011, 10.724647], [0.833151, 2.620887, 9.698422], [2.47682, 0.504763, 8.672196], [2.48395, 3.685215, 7.566859], [0.861496, 1.564511, 6.675658], [3.903566, 4.775954, 5.384856], [3.546836, 8.30479, 15.076923], [4.936306, 6.290253, 16.367725], [4.966452, 9.39553, 17.258926], [3.320982, 7.350001, 18.364263], [1.659451, 5.233877, 19.390489], [4.95572, 8.343733, 1.03258], [3.31025, 6.298205, 2.137918], [3.340396, 9.403481, 3.029118], [4.729866, 7.388944, 4.31992], [2.720536, 5.6918, 14.011987], [5.762606, 8.903243, 12.721185], [4.140152, 6.78254, 11.829985], [4.147282, 9.962991, 10.724647], [2.485751, 7.846867, 9.698422], [4.12942, 5.730743, 8.672196], [4.13655, 8.911195, 7.566859], [2.514096, 6.790491, 6.675658], [5.556166, 10.001934, 5.384856], [5.199436, 3.07881, 15.076923], [6.588906, 1.064273, 16.367725], [6.619052, 4.16955, 17.258926], [4.973582, 2.124021, 18.364263], [3.312051, 0.007897, 19.390489], [6.60832, 3.117753, 1.03258], [4.96285, 1.072225, 2.137918], [4.992996, 4.177501, 3.029118], [6.382466, 2.162964, 4.31992], [4.373136, 0.46582, 14.011987], [7.415206, 3.677263, 12.721185], [5.792752, 1.55656, 11.829985], [5.799882, 4.737011, 10.724647], [4.138351, 2.620887, 9.698422], [5.78202, 0.504763, 8.672196], [5.78915, 3.685215, 7.566859], [4.166696, 1.564511, 6.675658], [7.208766, 4.775954, 5.384856], [6.852036, 8.30479, 15.076923], [8.241506, 6.290253, 16.367725], [8.271652, 9.39553, 17.258926], [6.626182, 7.350001, 18.364263], [4.964651, 5.233877, 19.390489], [8.26092, 8.343733, 1.03258], [6.61545, 6.298205, 2.137918], [6.645596, 9.403481, 3.029118], [8.035066, 7.388944, 4.31992], [6.025736, 5.6918, 14.011987], [9.067806, 8.903243, 12.721185], [7.445352, 6.78254, 11.829985], [7.452482, 9.962991, 10.724647], [5.790951, 7.846867, 9.698422], [7.43462, 5.730743, 8.672196], [7.44175, 8.911195, 7.566859], [5.819296, 6.790491, 6.675658], [8.861366, 10.001934, 5.384856], [8.504636, 3.07881, 15.076923], [9.894106, 1.064273, 16.367725], [9.924252, 4.16955, 17.258926], [8.278782, 2.124021, 18.364263], [6.617251, 0.007897, 19.390489], [9.91352, 3.117753, 1.03258], [8.26805, 1.072225, 2.137918], [8.298196, 4.177501, 3.029118], [9.687666, 2.162964, 4.31992], [7.678336, 0.46582, 14.011987], [0.804806, 3.677263, 12.721185], [9.097952, 1.55656, 11.829985], [9.105082, 4.737011, 10.724647], [7.443551, 2.620887, 9.698422], [9.08722, 0.504763, 8.672196], [9.09435, 3.685215, 7.566859], [7.471896, 1.564511, 6.675658], [0.598366, 4.775954, 5.384856], [0.241636, 8.30479, 15.076923], [1.631106, 6.290253, 16.367725], [1.661252, 9.39553, 17.258926], [0.015782, 7.350001, 18.364263], [8.269851, 5.233877, 19.390489], [1.65052, 8.343733, 1.03258], [9.92065, 6.298205, 2.137918], [0.035196, 9.403481, 3.029118], [1.424666, 7.388944, 4.31992], [9.330936, 5.6918, 14.011987], [2.457406, 8.903243, 12.721185], [0.834952, 6.78254, 11.829985], [0.842082, 9.962991, 10.724647], [9.096151, 7.846867, 9.698422], [0.82422, 5.730743, 8.672196], [0.83135, 8.911195, 7.566859], [9.124496, 6.790491, 6.675658], [2.250966, 10.001934, 5.384856]]}}, {"cell": "Σ5(310) tilt boundary with one Cu", "site": "interstitial, with like sites only 2.83 Å apart, 10 neighbours at 2.41–3.36 Å and the next at 3.95", "energy_from_the_grain_eV": -1.135, "k_mesh": [3, 3, 2], "energy_eV": -1080597.8643689356, "stress_GPa": [[1.839, -0.2795, 0.5758], [-0.2795, 1.1575, 0.0285], [0.5758, 0.0285, -0.8624]], "total_site_moment_bohr_magnetons": 0.0, "start_made_by": "relaxation in the learned potential PET-OMat", "start_angstrom": {"symbols": ["Ta", "Ta", "Ta", "Ta", "Ta", "Ta", "Ta", "Ta", "Ta", "Ta", "Ta", "Ta", "Ta", "Ta", "Ta", "Ta", "Ta", "Ta", "Ta", "Ta", "Ta", "Ta", "Ta", "Ta", "Ta", "Ta", "Ta", "Ta", "Ta", "Ta", "Ta", "Ta", "Ta", "Ta", "Ta", "Ta", "Ta", "Ta", "Ta", "Ta", "Ta", "Ta", "Ta", "Ta", "Ta", "Ta", "Ta", "Ta", "Ta", "Ta", "Ta", "Ta", "Ta", "Ta", "Ta", "Ta", "Ta", "Ta", "Ta", "Ta", "Ta", "Ta", "Ta", "Ta", "Ta", "Ta", "Ta", "Ta", "Ta", "Ta", "Ta", "Ta", "Ta", "Ta", "Ta", "Ta", "Ta", "Ta", "Ta", "Ta", "Ta", "Ta", "Ta", "Ta", "Ta", "Ta", "Ta", "Ta", "Ta", "Ta", "Ta", "Ta", "Ta", "Ta", "Ta", "Ta", "Ta", "Ta", "Ta", "Ta", "Ta", "Ta", "Ta", "Ta", "Ta", "Ta", "Ta", "Ta", "Cu"], "cell": [[9.9156, 0.0, 0.0], [0.0, 10.45196, 0.0], [0.0, 0.0, 19.384134]], "positions": [[1.96209, 3.0459, 15.062387], [3.335185, 1.072726, 16.387718], [3.370131, 4.185051, 17.249991], [1.737475, 2.149192, 18.341266], [10.003433, -0.009241, 19.317427], [3.41404, 3.155829, 1.031108], [1.758986, 1.076049, 2.057035], [1.76022, 4.230998, 2.990304], [2.90748, 2.20265, 4.434925], [1.061814, 0.455162, 14.01635], [4.075305, 3.679458, 12.730357], [2.429146, 1.569173, 11.862041], [2.42528, 4.743636, 10.754226], [0.73929, 2.6353, 9.737188], [2.350657, 0.464537, 8.784294], [2.382625, 3.716766, 7.608091], [0.744504, 1.567833, 6.74101], [3.695519, 5.013233, 5.290081], [3.567345, 8.298346, 15.078809], [4.97964, 6.302648, 16.382086], [5.018124, 9.397689, 17.252622], [3.37708, 7.364047, 18.37022], [1.739129, 5.247413, 19.363685], [5.025089, 8.373253, 1.045792], [3.403783, 6.318061, 2.151606], [3.373736, 9.475734, 3.023025], [4.64763, 7.590975, 4.393435], [2.72096, 5.682235, 14.022806], [5.720219, 8.90711, 12.748522], [4.09683, 6.789183, 11.842721], [4.098464, 9.950068, 10.764273], [2.428021, 7.841339, 9.721649], [4.068683, 5.760606, 8.689325], [4.111024, 8.931962, 7.552124], [2.416302, 6.854916, 6.741638], [5.449978, 10.30084, 5.329894], [5.20916, 3.098063, 15.075043], [6.619093, 1.081532, 16.364786], [6.661709, 4.180131, 17.263519], [5.037283, 2.143132, 18.36857], [3.396262, 0.022863, 19.386419], [6.707051, 3.136375, 1.030747], [5.039349, 1.118191, 2.189989], [5.109144, 4.166672, 3.053062], [7.115284, 1.986573, 3.959867], [4.328516, 0.489152, 14.01296], [7.370092, 3.682632, 12.738636], [5.746994, 1.559022, 11.852659], [5.741692, 4.744487, 10.723816], [4.051828, 2.630557, 9.744668], [5.731192, 0.512244, 8.723897], [5.676482, 3.738559, 7.647241], [3.878873, 1.46582, 6.917357], [7.242622, 4.778023, 5.387518], [6.886765, 8.291497, 15.067009], [8.277043, 6.29324, 16.380357], [8.309454, 9.399684, 17.23393], [6.675644, 7.361385, 18.371553], [5.034706, 5.25562, 19.411829], [8.311244, 8.34219, 1.023681], [6.655915, 6.321935, 2.168695], [6.704812, 9.412162, 3.07386], [8.138121, 7.387688, 4.295848], [5.99735, 5.708494, 14.008075], [9.021744, 8.893477, 12.741164], [7.389461, 6.794165, 11.828108], [7.391787, 9.958457, 10.744521], [5.733116, 7.860952, 9.69684], [7.370748, 5.758598, 8.679928], [7.353653, 8.942722, 7.527843], [5.786724, 6.762978, 6.65162], [8.852334, 10.045558, 5.391967], [8.500755, 3.090816, 15.077932], [9.931011, 1.078964, 16.349611], [9.986009, 4.176267, 17.228297], [8.339169, 2.145085, 18.325392], [6.651223, 0.004402, 19.344861], [10.02207, 3.156654, 0.965991], [8.446972, 0.99957, 1.932001], [8.443953, 4.235767, 3.011104], [9.973318, 2.090526, 4.176651], [7.659904, 0.475031, 14.013143], [0.75628, 3.687649, 12.767033], [9.047887, 1.567083, 11.852371], [9.045282, 4.740963, 10.755637], [7.369461, 2.62553, 9.729212], [8.998144, 0.50078, 8.706307], [8.991062, 3.704649, 7.599794], [7.366601, 1.605888, 6.700232], [0.626652, 4.71519, 5.395511], [0.248274, 8.300935, 15.077671], [1.672281, 6.303347, 16.367586], [1.7133, 9.398144, 17.236143], [0.071514, 7.360707, 18.347945], [8.332352, 5.253103, 19.364479], [1.719377, 8.349984, 1.018011], [9.982022, 6.321184, 2.092149], [0.110847, 9.385996, 3.033596], [1.51035, 7.347944, 4.287575], [9.265505, 5.722847, 13.997195], [2.423968, 8.890611, 12.744431], [0.790991, 6.782708, 11.84854], [0.770571, 9.951056, 10.764729], [9.020092, 7.848473, 9.700417], [0.744177, 5.725146, 8.709014], [0.729939, 8.922581, 7.605419], [9.076394, 6.783384, 6.687359], [2.188426, 9.985252, 5.396047], [5.273903, 2.738543, 5.263491]]}, "relaxed_by_dft_angstrom": {"symbols": ["Ta", "Ta", "Ta", "Ta", "Ta", "Ta", "Ta", "Ta", "Ta", "Ta", "Ta", "Ta", "Ta", "Ta", "Ta", "Ta", "Ta", "Ta", "Ta", "Ta", "Ta", "Ta", "Ta", "Ta", "Ta", "Ta", "Ta", "Ta", "Ta", "Ta", "Ta", "Ta", "Ta", "Ta", "Ta", "Ta", "Ta", "Ta", "Ta", "Ta", "Ta", "Ta", "Ta", "Ta", "Ta", "Ta", "Ta", "Ta", "Ta", "Ta", "Ta", "Ta", "Ta", "Ta", "Ta", "Ta", "Ta", "Ta", "Ta", "Ta", "Ta", "Ta", "Ta", "Ta", "Ta", "Ta", "Ta", "Ta", "Ta", "Ta", "Ta", "Ta", "Ta", "Ta", "Ta", "Ta", "Ta", "Ta", "Ta", "Ta", "Ta", "Ta", "Ta", "Ta", "Ta", "Ta", "Ta", "Ta", "Ta", "Ta", "Ta", "Ta", "Ta", "Ta", "Ta", "Ta", "Ta", "Ta", "Ta", "Ta", "Ta", "Ta", "Ta", "Ta", "Ta", "Ta", "Ta", "Ta", "Cu"], "cell": [[9.9156, 0.0, 0.0], [0.0, 10.45196, 0.0], [0.0, 0.0, 19.384134]], "positions": [[2.047101, 3.013492, 15.053835], [3.434281, 1.086547, 16.417171], [3.494519, 4.204594, 17.236973], [1.823248, 2.20394, 18.336999], [10.102361, 0.050952, 19.33892], [3.495028, 3.200722, 1.043073], [1.861889, 1.069054, 2.077693], [1.833364, 4.297101, 3.009372], [2.891774, 2.227386, 4.435359], [1.110698, 0.387607, 14.014023], [3.972915, 3.672428, 12.812546], [2.320923, 1.559017, 11.839677], [2.337326, 4.699568, 10.792433], [0.647298, 2.579595, 9.731882], [2.265718, 0.419745, 8.739434], [2.305092, 3.656301, 7.635856], [0.660253, 1.574827, 6.732544], [3.725556, 4.945788, 5.383784], [3.505563, 8.355633, 15.094202], [5.051768, 6.386655, 16.376421], [5.124061, 9.437356, 17.23397], [3.492744, 7.43687, 18.378493], [1.837257, 5.293904, 19.37464], [5.10902, 8.425563, 1.058843], [3.509883, 6.33924, 2.11374], [3.5242, 9.47919, 3.124758], [5.009558, 7.390938, 4.235837], [2.392069, 5.743562, 13.932299], [5.604751, 8.857471, 12.786538], [4.025428, 6.728917, 11.860291], [4.00904, 9.908414, 10.757596], [2.330331, 7.799877, 9.706892], [3.963926, 5.695899, 8.715945], [3.987479, 8.892307, 7.530019], [2.288434, 6.788137, 6.772861], [5.545418, 10.14121, 5.356063], [5.337122, 2.987276, 15.065578], [6.767355, 1.110351, 16.441361], [6.722344, 4.252149, 17.276361], [5.129451, 2.204012, 18.385995], [3.491915, 0.079898, 19.398661], [6.79657, 3.196448, 1.057327], [5.109613, 1.168042, 2.212024], [5.173358, 4.215652, 3.082391], [7.224383, 2.019443, 3.961143], [4.155745, 0.515182, 13.935069], [7.290482, 3.60524, 12.710047], [5.611072, 1.552611, 11.816402], [5.63225, 4.69576, 10.730965], [3.957127, 2.584204, 9.739028], [5.631687, 0.446011, 8.699643], [5.582745, 3.688273, 7.647127], [3.846859, 1.415335, 6.865315], [7.029808, 4.847616, 5.327449], [6.96922, 8.258028, 15.044093], [8.387171, 6.316587, 16.401255], [8.437677, 9.426233, 17.209649], [6.768194, 7.426831, 18.351318], [5.132609, 5.296849, 19.404788], [8.423704, 8.398503, 1.020181], [6.781941, 6.331264, 2.117544], [6.79974, 9.516729, 3.024236], [8.108625, 7.440747, 4.259957], [6.02879, 5.636919, 14.007617], [8.933656, 8.90141, 12.822974], [7.283039, 6.794677, 11.813635], [7.309791, 9.924983, 10.772569], [5.636624, 7.815309, 9.704334], [7.287989, 5.697213, 8.683717], [7.296717, 8.876771, 7.547191], [5.664346, 6.753761, 6.736187], [8.797186, 10.083106, 5.412431], [8.428429, 3.167524, 15.096774], [9.988373, 1.165324, 16.335471], [10.090922, 4.216972, 17.207987], [8.448887, 2.222744, 18.335175], [6.75696, 0.062359, 19.355607], [10.10579, 3.202665, 0.998398], [8.548194, 1.04431, 1.938526], [8.557489, 4.32917, 3.076213], [10.066571, 2.074073, 4.128076], [7.346536, 0.536724, 13.926934], [0.636281, 3.63126, 12.825517], [8.979426, 1.508428, 11.864442], [8.957277, 4.694643, 10.756841], [7.283727, 2.577314, 9.721312], [8.908558, 0.448195, 8.685184], [8.887452, 3.668289, 7.563549], [7.264496, 1.57112, 6.700328], [0.645593, 4.700665, 5.413183], [0.382154, 8.202288, 15.074159], [1.82543, 6.334, 16.447595], [1.768759, 9.468209, 17.261321], [0.171341, 7.42725, 18.365992], [8.439157, 5.315777, 19.373812], [1.82513, 8.415273, 1.07068], [10.076891, 6.38637, 2.115211], [0.199789, 9.415967, 3.092089], [1.745244, 7.34969, 4.225874], [9.066295, 5.771349, 13.89866], [2.348121, 8.816316, 12.717811], [0.652724, 6.782847, 11.810305], [0.660279, 9.906507, 10.756245], [8.928184, 7.81371, 9.695084], [0.639058, 5.669789, 8.694605], [0.626626, 8.874044, 7.577031], [8.982319, 6.710055, 6.669645], [2.065328, 10.039053, 5.372142], [5.267528, 2.688765, 5.206165]]}}, {"cell": "Σ5(310) tilt boundary with one Cu", "site": "in place of one Ta, 0.4 Å from site 2, 10 neighbours at 2.57–3.08 Å and the next at 3.51", "energy_from_the_grain_eV": -0.675, "k_mesh": [3, 3, 2], "energy_eV": -1070653.0616819963, "stress_GPa": [[4.3685, -0.3795, 0.4583], [-0.3795, 2.5552, 0.2179], [0.4583, 0.2179, 0.7606]], "total_site_moment_bohr_magnetons": 0.0, "start_made_by": "relaxation in the learned potential PET-OMat", "start_angstrom": {"symbols": ["Ta", "Ta", "Ta", "Ta", "Ta", "Ta", "Ta", "Ta", "Ta", "Ta", "Ta", "Ta", "Ta", "Ta", "Ta", "Ta", "Cu", "Ta", "Ta", "Ta", "Ta", "Ta", "Ta", "Ta", "Ta", "Ta", "Ta", "Ta", "Ta", "Ta", "Ta", "Ta", "Ta", "Ta", "Ta", "Ta", "Ta", "Ta", "Ta", "Ta", "Ta", "Ta", "Ta", "Ta", "Ta", "Ta", "Ta", "Ta", "Ta", "Ta", "Ta", "Ta", "Ta", "Ta", "Ta", "Ta", "Ta", "Ta", "Ta", "Ta", "Ta", "Ta", "Ta", "Ta", "Ta", "Ta", "Ta", "Ta", "Ta", "Ta", "Ta", "Ta", "Ta", "Ta", "Ta", "Ta", "Ta", "Ta", "Ta", "Ta", "Ta", "Ta", "Ta", "Ta", "Ta", "Ta", "Ta", "Ta", "Ta", "Ta", "Ta", "Ta", "Ta", "Ta", "Ta", "Ta", "Ta", "Ta", "Ta", "Ta", "Ta", "Ta", "Ta", "Ta", "Ta", "Ta", "Ta", "Ta"], "cell": [[9.9156, 0.0, 0.0], [0.0, 10.45196, 0.0], [0.0, 0.0, 19.384134]], "positions": [[1.900865, 3.083308, 15.078777], [3.301878, 1.066441, 16.377313], [3.334457, 4.167829, 17.276186], [1.696877, 2.127654, 18.382807], [9.952775, 0.01531, 19.408261], [3.341001, 3.119698, 1.0545], [1.703202, 1.085353, 2.175025], [1.754097, 4.159476, 3.119983], [3.34761, 2.111258, 4.204532], [1.056626, 0.47026, 14.012891], [4.079923, 3.664783, 12.712335], [2.455712, 1.541806, 11.804771], [2.452268, 4.710553, 10.691772], [0.786934, 2.614739, 9.695765], [2.450456, 0.481651, 8.694284], [2.32616, 3.627761, 7.444075], [0.689625, 1.488202, 6.867951], [3.970267, 4.732961, 5.407121], [3.55428, 8.30412, 15.080957], [4.954624, 6.288586, 16.379801], [4.987701, 9.393513, 17.26646], [3.346891, 7.352044, 18.380794], [1.690665, 5.241343, 19.414943], [4.98366, 8.343245, 1.053003], [3.320886, 6.310725, 2.173977], [3.376924, 9.410444, 3.090484], [4.80731, 7.390171, 4.305411], [2.710515, 5.694489, 14.0106], [5.736121, 8.888465, 12.728421], [4.106111, 6.765004, 11.809525], [4.117303, 9.944677, 10.727967], [2.453696, 7.845892, 9.677614], [4.070298, 5.702194, 8.642719], [4.081042, 8.918774, 7.540053], [2.496636, 6.762834, 6.649347], [5.517545, 10.085466, 5.369751], [5.199637, 3.081588, 15.075448], [6.606477, 1.067338, 16.37208], [6.645053, 4.164844, 17.263542], [5.00446, 2.123307, 18.36737], [3.339538, 0.006569, 19.390974], [6.664347, 3.117455, 1.038442], [5.04194, 1.045181, 2.120585], [5.042635, 4.198084, 3.022203], [6.452412, 2.191137, 4.314803], [4.352395, 0.471207, 14.009481], [7.38965, 3.665536, 12.72537], [5.761586, 1.54647, 11.830661], [5.757867, 4.720523, 10.718857], [4.074313, 2.609215, 9.666881], [5.747894, 0.492497, 8.6783], [5.755563, 3.666811, 7.55991], [4.107938, 1.570786, 6.696146], [7.207261, 4.816713, 5.394092], [6.860515, 8.298112, 15.080885], [8.264151, 6.289924, 16.3781], [8.292105, 9.394798, 17.267657], [6.652638, 7.350886, 18.372761], [4.996668, 5.238012, 19.401233], [8.286704, 8.341741, 1.041783], [6.661235, 6.296262, 2.136346], [6.691434, 9.396411, 3.059163], [8.130761, 7.375798, 4.29367], [6.006012, 5.692025, 14.007956], [9.046342, 8.883118, 12.729507], [7.419007, 6.766987, 11.824269], [7.410872, 9.945307, 10.739557], [5.746523, 7.833734, 9.691846], [7.380879, 5.723195, 8.684616], [7.392672, 8.944383, 7.564044], [5.783737, 6.799669, 6.695666], [8.888022, 10.027694, 5.370019], [8.520832, 3.072285, 15.076204], [9.914873, 1.066064, 16.383298], [9.949046, 4.168781, 17.27142], [8.311011, 2.127033, 18.37853], [6.653756, 0.007406, 19.398147], [9.973075, 3.124377, 1.075986], [8.320999, 1.101297, 2.189813], [8.350691, 4.141826, 3.061161], [9.899951, 2.213809, 4.417779], [7.676839, 0.46082, 14.015664], [0.782206, 3.666302, 12.720024], [9.06608, 1.543786, 11.818494], [9.069382, 4.715609, 10.707627], [7.403876, 2.611839, 9.693347], [9.035114, 0.488776, 8.702801], [9.060156, 3.706804, 7.547657], [7.46334, 1.55647, 6.695309], [0.427773, 4.996633, 5.30912], [0.25311, 8.303296, 15.080113], [1.65226, 6.291793, 16.381303], [1.68279, 9.393647, 17.272121], [0.043444, 7.351135, 18.382058], [8.309365, 5.230296, 19.398266], [1.69306, 8.353521, 1.051875], [9.971812, 6.284761, 2.16919], [0.047032, 9.460661, 3.025506], [1.375738, 7.557975, 4.361648], [9.329764, 5.686995, 14.014538], [2.432734, 8.88431, 12.728623], [0.808345, 6.764096, 11.814344], [0.810715, 9.948682, 10.72066], [9.060596, 7.853634, 9.695744], [0.79876, 5.700325, 8.64675], [0.827223, 8.917956, 7.557745], [9.066523, 6.851978, 6.736601], [2.162526, 10.181822, 5.411766]]}, "relaxed_by_dft_angstrom": {"symbols": ["Ta", "Ta", "Ta", "Ta", "Ta", "Ta", "Ta", "Ta", "Ta", "Ta", "Ta", "Ta", "Ta", "Ta", "Ta", "Ta", "Cu", "Ta", "Ta", "Ta", "Ta", "Ta", "Ta", "Ta", "Ta", "Ta", "Ta", "Ta", "Ta", "Ta", "Ta", "Ta", "Ta", "Ta", "Ta", "Ta", "Ta", "Ta", "Ta", "Ta", "Ta", "Ta", "Ta", "Ta", "Ta", "Ta", "Ta", "Ta", "Ta", "Ta", "Ta", "Ta", "Ta", "Ta", "Ta", "Ta", "Ta", "Ta", "Ta", "Ta", "Ta", "Ta", "Ta", "Ta", "Ta", "Ta", "Ta", "Ta", "Ta", "Ta", "Ta", "Ta", "Ta", "Ta", "Ta", "Ta", "Ta", "Ta", "Ta", "Ta", "Ta", "Ta", "Ta", "Ta", "Ta", "Ta", "Ta", "Ta", "Ta", "Ta", "Ta", "Ta", "Ta", "Ta", "Ta", "Ta", "Ta", "Ta", "Ta", "Ta", "Ta", "Ta", "Ta", "Ta", "Ta", "Ta", "Ta", "Ta"], "cell": [[9.9156, 0.0, 0.0], [0.0, 10.45196, 0.0], [0.0, 0.0, 19.384134]], "positions": [[1.903519, 3.099349, 15.094655], [3.353202, 1.114822, 16.400784], [3.350523, 4.225669, 17.295866], [1.752256, 2.182475, 18.40788], [10.014351, 0.072002, 19.420746], [3.382171, 3.172922, 1.09106], [1.78212, 1.130518, 2.190837], [1.838694, 4.228414, 3.210095], [3.472194, 2.105455, 4.163203], [0.906259, 0.526381, 13.953754], [4.023961, 3.60648, 12.685245], [2.39491, 1.497081, 11.778383], [2.398207, 4.644954, 10.662575], [0.723733, 2.55664, 9.662479], [2.387861, 0.418226, 8.66568], [2.238698, 3.548853, 7.292511], [0.571872, 1.402371, 6.920634], [4.036077, 4.681673, 5.405348], [3.657657, 8.25579, 15.079023], [5.025473, 6.296083, 16.413396], [5.031109, 9.440528, 17.277297], [3.38632, 7.401951, 18.386276], [1.748876, 5.299606, 19.435111], [5.012922, 8.390771, 1.083675], [3.354433, 6.368532, 2.216922], [3.445611, 9.454722, 3.178916], [5.012385, 7.333122, 4.247569], [2.764727, 5.662044, 14.005042], [5.691633, 8.843432, 12.739145], [4.030417, 6.744589, 11.770753], [4.051968, 9.88329, 10.738095], [2.400585, 7.77981, 9.659101], [3.995018, 5.628648, 8.605701], [4.01453, 8.880554, 7.515236], [2.48544, 6.712002, 6.590974], [5.561367, 10.043994, 5.380542], [5.131228, 3.127385, 15.084739], [6.619363, 1.115575, 16.352875], [6.711116, 4.190538, 17.238509], [5.055543, 2.181543, 18.359711], [3.398533, 0.053531, 19.403506], [6.72214, 3.166656, 1.035062], [5.101315, 1.078085, 2.107808], [5.118537, 4.249292, 3.018525], [6.556747, 2.185433, 4.30026], [4.296118, 0.449818, 13.998217], [7.32108, 3.635839, 12.771622], [5.715958, 1.499333, 11.835498], [5.710567, 4.662914, 10.712641], [4.017488, 2.544305, 9.644168], [5.677749, 0.430745, 8.678153], [5.72926, 3.610723, 7.561803], [4.073577, 1.525019, 6.682414], [7.188497, 4.824283, 5.394742], [6.866719, 8.309644, 15.098533], [8.317843, 6.335581, 16.403373], [8.311558, 9.453, 17.280527], [6.702808, 7.407065, 18.378912], [5.042263, 5.283409, 19.403214], [8.342735, 8.400837, 1.043471], [6.732218, 6.32849, 2.093911], [6.761843, 9.459303, 3.058904], [8.181479, 7.390418, 4.247094], [5.866615, 5.735165, 13.953304], [9.007998, 8.82106, 12.710761], [7.35914, 6.717827, 11.812028], [7.341922, 9.890409, 10.744278], [5.682272, 7.7741, 9.686078], [7.335957, 5.661705, 8.679456], [7.334654, 8.895929, 7.587315], [5.715894, 6.764154, 6.731547], [8.869564, 10.021231, 5.383257], [8.620557, 3.025667, 15.069041], [9.98652, 1.078323, 16.419262], [10.003457, 4.220789, 17.278383], [8.357121, 2.183463, 18.374991], [6.69687, 0.059899, 19.395731], [10.040025, 3.182632, 1.104648], [8.374289, 1.162852, 2.181494], [8.410404, 4.217298, 3.070721], [9.898926, 2.233859, 4.474471], [7.721987, 0.427168, 14.010305], [0.743615, 3.62606, 12.725508], [8.99282, 1.530297, 11.793071], [9.017996, 4.661762, 10.700989], [7.347289, 2.5557, 9.692803], [8.965271, 0.402159, 8.731927], [9.028156, 3.651015, 7.502862], [7.417501, 1.508337, 6.731084], [0.347908, 5.052211, 5.294105], [0.179093, 8.358995, 15.101114], [1.673661, 6.344942, 16.360063], [1.75222, 9.42223, 17.257405], [0.1065, 7.411137, 18.378734], [8.37589, 5.275396, 19.393196], [1.757755, 8.42135, 1.074256], [10.040769, 6.335364, 2.156535], [0.100385, 9.552886, 3.027852], [1.281274, 7.635989, 4.392415], [9.291736, 5.669259, 14.010442], [2.349327, 8.839628, 12.788453], [0.782742, 6.702818, 11.810413], [0.77456, 9.886837, 10.734446], [9.015181, 7.781263, 9.709761], [0.767924, 5.624845, 8.599514], [0.789748, 8.855326, 7.566852], [8.996632, 6.856181, 6.747274], [2.053497, 10.283114, 5.444783]]}}, {"cell": "Σ5(310) tilt boundary with one Cu", "site": "in place of one Ta, 0.5 Å from site 1, with like sites only 2.94 Å apart, 10 neighbours at 2.59–3.26 Å and the next at 3.73", "energy_from_the_grain_eV": -0.331, "k_mesh": [3, 3, 2], "energy_eV": -1070652.7305885805, "stress_GPa": [[4.1294, -0.2898, -0.1783], [-0.2898, 2.7163, 0.2206], [-0.1783, 0.2206, 0.5105]], "total_site_moment_bohr_magnetons": 0.0, "start_made_by": "relaxation in the learned potential PET-OMat", "start_angstrom": {"symbols": ["Ta", "Ta", "Ta", "Ta", "Ta", "Ta", "Ta", "Ta", "Ta", "Ta", "Ta", "Ta", "Ta", "Ta", "Ta", "Ta", "Ta", "Ta", "Ta", "Ta", "Ta", "Ta", "Ta", "Ta", "Ta", "Ta", "Ta", "Ta", "Ta", "Ta", "Ta", "Ta", "Ta", "Ta", "Ta", "Ta", "Ta", "Ta", "Ta", "Ta", "Ta", "Ta", "Ta", "Ta", "Ta", "Ta", "Ta", "Ta", "Ta", "Ta", "Ta", "Ta", "Ta", "Ta", "Ta", "Ta", "Ta", "Ta", "Ta", "Ta", "Ta", "Ta", "Ta", "Ta", "Ta", "Ta", "Ta", "Ta", "Ta", "Ta", "Ta", "Ta", "Ta", "Ta", "Ta", "Ta", "Ta", "Ta", "Ta", "Ta", "Ta", "Ta", "Ta", "Ta", "Ta", "Ta", "Ta", "Ta", "Ta", "Ta", "Ta", "Ta", "Ta", "Ta", "Ta", "Ta", "Ta", "Ta", "Ta", "Cu", "Ta", "Ta", "Ta", "Ta", "Ta", "Ta", "Ta", "Ta"], "cell": [[9.9156, 0.0, 0.0], [0.0, 10.45196, 0.0], [0.0, 0.0, 19.384134]], "positions": [[2.068308, 2.917222, 15.019013], [3.315074, 1.018219, 16.416841], [3.345653, 4.146017, 17.256709], [1.675452, 2.086916, 18.368643], [9.927647, -0.027522, 19.378422], [3.312461, 3.101154, 1.040586], [1.663557, 1.054748, 2.14161], [1.688417, 4.169159, 3.033221], [3.081459, 2.166765, 4.33108], [1.156841, 0.327252, 14.077614], [4.133726, 3.664605, 12.707689], [2.442235, 1.605198, 11.88196], [2.459891, 4.759365, 10.778592], [0.82363, 2.649461, 9.748788], [2.466379, 0.534077, 8.703987], [2.478828, 3.705806, 7.592425], [0.864651, 1.579651, 6.697106], [3.905244, 4.785237, 5.398042], [3.507223, 8.297676, 15.09175], [4.967173, 6.294421, 16.383924], [4.9709, 9.37459, 17.290431], [3.318812, 7.325256, 18.364348], [1.674077, 5.212282, 19.381803], [4.962721, 8.326864, 1.036313], [3.312532, 6.288222, 2.141376], [3.337724, 9.39355, 3.031563], [4.725987, 7.398285, 4.325842], [2.894454, 5.629618, 14.057967], [5.751944, 8.922132, 12.716028], [4.13809, 6.805521, 11.799661], [4.138084, 9.99936, 10.721858], [2.474311, 7.864931, 9.712749], [4.123859, 5.748213, 8.674783], [4.131978, 8.932511, 7.569117], [2.510365, 6.800927, 6.690588], [5.545482, 10.021938, 5.388855], [5.240389, 3.104467, 15.066981], [6.600477, 1.051266, 16.400943], [6.658247, 4.184904, 17.262881], [4.993342, 2.116235, 18.394096], [3.31334, -0.016979, 19.401852], [6.620655, 3.10802, 1.041969], [4.972045, 1.059045, 2.150992], [4.995252, 4.175271, 3.036105], [6.379933, 2.172216, 4.333857], [4.346405, 0.496389, 14.016333], [7.396077, 3.698467, 12.733108], [5.78763, 1.579119, 11.822829], [5.797995, 4.765344, 10.714431], [4.125659, 2.644228, 9.710816], [5.784141, 0.530635, 8.680376], [5.793348, 3.702969, 7.576911], [4.164654, 1.583262, 6.693279], [7.219808, 4.778043, 5.39746], [6.754236, 8.372976, 15.125759], [8.282188, 6.235465, 16.22206], [8.305675, 9.342758, 17.224107], [6.658751, 7.329871, 18.342614], [4.978352, 5.224651, 19.395252], [8.26531, 8.324527, 1.020334], [6.624635, 6.28945, 2.136957], [6.648367, 9.390757, 3.03747], [8.055988, 7.377121, 4.318456], [5.955953, 5.760688, 13.99346], [9.019396, 8.948251, 12.786199], [7.414819, 6.834202, 11.789227], [7.460109, 9.987598, 10.752043], [5.783647, 7.882935, 9.681992], [7.430613, 5.758818, 8.686709], [7.443898, 8.937221, 7.575141], [5.82717, 6.805151, 6.675349], [8.879594, 9.993921, 5.395416], [8.484827, 3.172819, 15.105722], [9.874571, 1.067616, 16.33376], [9.955573, 4.109172, 17.268909], [8.299334, 2.100091, 18.367241], [6.631152, -0.012191, 19.396377], [9.922829, 3.100775, 1.028148], [8.273923, 1.057224, 2.139006], [8.304563, 4.168329, 3.035666], [9.702273, 2.152242, 4.325194], [7.57614, 0.577703, 13.995485], [0.756648, 3.861719, 12.880202], [9.145976, 1.616756, 11.914443], [9.105602, 4.760351, 10.747616], [7.453511, 2.647022, 9.726469], [9.08708, 0.533434, 8.706189], [9.099134, 3.703729, 7.595168], [7.485946, 1.576354, 6.686159], [0.599132, 4.774635, 5.398494], [0.317874, 8.178532, 15.038537], [1.640638, 6.191407, 16.342858], [1.638449, 9.356609, 17.237013], [0.009683, 7.29128, 18.309679], [8.277905, 5.223551, 19.384546], [1.653436, 8.319049, 1.019445], [9.927742, 6.283367, 2.127131], [0.03245, 9.389122, 3.020934], [1.417493, 7.389505, 4.329154], [8.977281, 5.7981, 13.735202], [2.47942, 8.891999, 12.699943], [0.832394, 6.80868, 11.889112], [0.821753, 9.977052, 10.769462], [9.099048, 7.869908, 9.723473], [0.821692, 5.756333, 8.714335], [0.831791, 8.934172, 7.589624], [9.129902, 6.804002, 6.692194], [2.238542, 10.01179, 5.387743]]}, "relaxed_by_dft_angstrom": {"symbols": ["Ta", "Ta", "Ta", "Ta", "Ta", "Ta", "Ta", "Ta", "Ta", "Ta", "Ta", "Ta", "Ta", "Ta", "Ta", "Ta", "Ta", "Ta", "Ta", "Ta", "Ta", "Ta", "Ta", "Ta", "Ta", "Ta", "Ta", "Ta", "Ta", "Ta", "Ta", "Ta", "Ta", "Ta", "Ta", "Ta", "Ta", "Ta", "Ta", "Ta", "Ta", "Ta", "Ta", "Ta", "Ta", "Ta", "Ta", "Ta", "Ta", "Ta", "Ta", "Ta", "Ta", "Ta", "Ta", "Ta", "Ta", "Ta", "Ta", "Ta", "Ta", "Ta", "Ta", "Ta", "Ta", "Ta", "Ta", "Ta", "Ta", "Ta", "Ta", "Ta", "Ta", "Ta", "Ta", "Ta", "Ta", "Ta", "Ta", "Ta", "Ta", "Ta", "Ta", "Ta", "Ta", "Ta", "Ta", "Ta", "Ta", "Ta", "Ta", "Ta", "Ta", "Ta", "Ta", "Ta", "Ta", "Ta", "Ta", "Cu", "Ta", "Ta", "Ta", "Ta", "Ta", "Ta", "Ta", "Ta"], "cell": [[9.9156, 0.0, 0.0], [0.0, 10.45196, 0.0], [0.0, 0.0, 19.384134]], "positions": [[2.149579, 2.918013, 15.028125], [3.341546, 0.996658, 16.427871], [3.357664, 4.144534, 17.286306], [1.663296, 2.094147, 18.337468], [9.934305, -0.020809, 19.358596], [3.320587, 3.097852, 1.054148], [1.645732, 1.058301, 2.149825], [1.691412, 4.171306, 3.033046], [3.083522, 2.168605, 4.33388], [1.308079, 0.268083, 14.091745], [4.113996, 3.66339, 12.722613], [2.424979, 1.607286, 11.866767], [2.442334, 4.751592, 10.801768], [0.814748, 2.641938, 9.764879], [2.449969, 0.526774, 8.693927], [2.471241, 3.682394, 7.607248], [0.881221, 1.553851, 6.662183], [3.812131, 4.820721, 5.386776], [3.501411, 8.323904, 15.105765], [4.949303, 6.29282, 16.370721], [4.985147, 9.380306, 17.307273], [3.336582, 7.341512, 18.373295], [1.672718, 5.212874, 19.375891], [4.980463, 8.325825, 1.025535], [3.344899, 6.264156, 2.125246], [3.339146, 9.403419, 3.000901], [4.683902, 7.403163, 4.318145], [2.812434, 5.654998, 14.027259], [5.742093, 8.922632, 12.698339], [4.144396, 6.781952, 11.801237], [4.131749, 9.997209, 10.714518], [2.467287, 7.867385, 9.709656], [4.122438, 5.735606, 8.681359], [4.147731, 8.915146, 7.583544], [2.486378, 6.817431, 6.727594], [5.583864, 9.980324, 5.413062], [5.219254, 3.126552, 15.108234], [6.606959, 1.055067, 16.418107], [6.636205, 4.210929, 17.301587], [4.998748, 2.121106, 18.402206], [3.308585, -0.00493, 19.405578], [6.628325, 3.104122, 1.051901], [4.98189, 1.066187, 2.146807], [5.026719, 4.157475, 3.078885], [6.495347, 2.101107, 4.295316], [4.325428, 0.518555, 13.985325], [7.378192, 3.693768, 12.706843], [5.758606, 1.592986, 11.786949], [5.787323, 4.76952, 10.719041], [4.108919, 2.651371, 9.708152], [5.77885, 0.517203, 8.692249], [5.772334, 3.711969, 7.56724], [4.166566, 1.567699, 6.690665], [7.272893, 4.74886, 5.403274], [6.698283, 8.40686, 15.126116], [8.271052, 6.249375, 16.17238], [8.334798, 9.347475, 17.173738], [6.674716, 7.335524, 18.323545], [4.995582, 5.229016, 19.405949], [8.288552, 8.325264, 1.016012], [6.624961, 6.289526, 2.13701], [6.651259, 9.406271, 3.024068], [8.012728, 7.402238, 4.330402], [5.962297, 5.765035, 13.97797], [8.975013, 8.95518, 12.884952], [7.421113, 6.841285, 11.801652], [7.483506, 9.988014, 10.783752], [5.784304, 7.873225, 9.693012], [7.432324, 5.755756, 8.676353], [7.454856, 8.910126, 7.595653], [5.826845, 6.787932, 6.653776], [8.763583, 10.049661, 5.372957], [8.314755, 3.25464, 15.152533], [9.860011, 1.110946, 16.22673], [9.955339, 4.131548, 17.222936], [8.328793, 2.112777, 18.326842], [6.657494, -0.010861, 19.379416], [9.934156, 3.10262, 1.012089], [8.316356, 1.033037, 2.106751], [8.309376, 4.182752, 3.012312], [9.625485, 2.176473, 4.331402], [7.447895, 0.656049, 13.95993], [0.724537, 3.849579, 12.933519], [9.151075, 1.613985, 11.964987], [9.112586, 4.752105, 10.757912], [7.453653, 2.648641, 9.731693], [9.096493, 0.531137, 8.716638], [9.119122, 3.684398, 7.604161], [7.45563, 1.588366, 6.729268], [0.628745, 4.743965, 5.41674], [0.43126, 8.113533, 15.015993], [1.704325, 6.208387, 16.409266], [1.622164, 9.38097, 17.234399], [0.012273, 7.304996, 18.304249], [8.295206, 5.228458, 19.382224], [1.642425, 8.325143, 1.026046], [9.934553, 6.289805, 2.128175], [0.060297, 9.366482, 3.063874], [1.535533, 7.320162, 4.29397], [8.963437, 5.803418, 13.713111], [2.502201, 8.840303, 12.664403], [0.782739, 6.812542, 11.889057], [0.801404, 9.977861, 10.788973], [9.084793, 7.872557, 9.73457], [0.806361, 5.755083, 8.72962], [0.800644, 8.945234, 7.576918], [9.137612, 6.788263, 6.679358], [2.325057, 9.963165, 5.401447]]}}, {"cell": "clean Σ5(210) tilt boundary", "k_mesh": [3, 5, 2], "energy_eV": -835308.8032134116, "stress_GPa": [[0.7953, 0.0157, -0.1755], [0.0157, 1.0416, 0.3076], [-0.1755, 0.3076, 0.9779]], "total_site_moment_bohr_magnetons": 0.0, "start_made_by": "relaxation in the learned potential PET-OMat", "start_angstrom": {"symbols": ["Ta", "Ta", "Ta", "Ta", "Ta", "Ta", "Ta", "Ta", "Ta", "Ta", "Ta", "Ta", "Ta", "Ta", "Ta", "Ta", "Ta", "Ta", "Ta", "Ta", "Ta", "Ta", "Ta", "Ta", "Ta", "Ta", "Ta", "Ta", "Ta", "Ta", "Ta", "Ta", "Ta", "Ta", "Ta", "Ta", "Ta", "Ta", "Ta", "Ta", "Ta", "Ta", "Ta", "Ta", "Ta", "Ta", "Ta", "Ta", "Ta", "Ta", "Ta", "Ta", "Ta", "Ta", "Ta", "Ta", "Ta", "Ta", "Ta", "Ta", "Ta", "Ta", "Ta", "Ta", "Ta", "Ta", "Ta", "Ta", "Ta", "Ta", "Ta", "Ta", "Ta", "Ta", "Ta", "Ta", "Ta", "Ta", "Ta", "Ta", "Ta", "Ta", "Ta", "Ta"], "cell": [[9.9156, 0.0, 0.0], [0.0, 7.390652, -0.0], [-0.110173, -1.354953, 21.16825]], "positions": [[2.331821, 5.720113, 16.46456], [0.707757, 3.437848, 17.27122], [2.367544, 1.198331, 17.72173], [0.707716, -0.966713, 18.577754], [2.358245, 4.180233, 19.387665], [0.709623, 1.94522, 20.054784], [2.362654, -0.242961, 20.779695], [0.817582, 6.259807, 0.418793], [2.470614, 4.071626, 1.143704], [0.821991, 1.836613, 1.810823], [2.47252, 6.983559, 2.620734], [0.812692, 4.818515, 3.476759], [2.47248, 2.578999, 3.927269], [0.848415, 0.296733, 4.733928], [2.388651, 2.924441, 15.149951], [0.732901, 0.554519, 15.19056], [2.448808, 5.698879, 13.828199], [0.764346, 3.420771, 13.027837], [2.407358, 1.151519, 12.613244], [0.765947, 6.351472, 11.695096], [2.420421, 4.150055, 10.894097], [0.759815, 1.866792, 10.304392], [2.41429, -0.334626, 9.503392], [0.772878, 4.865328, 8.585244], [2.41589, 2.596075, 8.170651], [0.731429, 0.317967, 7.370289], [2.447335, 5.462327, 6.007928], [0.791585, 3.092405, 6.048538], [5.637021, 5.720113, 16.46456], [4.012957, 3.437848, 17.27122], [5.672744, 1.198331, 17.72173], [4.012916, -0.966713, 18.577754], [5.663445, 4.180233, 19.387665], [4.014823, 1.94522, 20.054784], [5.667854, -0.242961, 20.779695], [4.122782, 6.259807, 0.418793], [5.775814, 4.071626, 1.143704], [4.127191, 1.836613, 1.810823], [5.77772, 6.983559, 2.620734], [4.117892, 4.818515, 3.476759], [5.77768, 2.578999, 3.927269], [4.153615, 0.296733, 4.733928], [5.693851, 2.924441, 15.149951], [4.038101, 0.554519, 15.19056], [5.754008, 5.698879, 13.828199], [4.069546, 3.420771, 13.027837], [5.712558, 1.151519, 12.613244], [4.071147, 6.351472, 11.695096], [5.725621, 4.150055, 10.894097], [4.065015, 1.866792, 10.304392], [5.71949, -0.334626, 9.503392], [4.078078, 4.865328, 8.585244], [5.72109, 2.596075, 8.170651], [4.036629, 0.317967, 7.370289], [5.752535, 5.462327, 6.007928], [4.096785, 3.092405, 6.048538], [8.942221, 5.720113, 16.46456], [7.318157, 3.437848, 17.27122], [8.977944, 1.198331, 17.72173], [7.318116, -0.966713, 18.577754], [8.968645, 4.180233, 19.387665], [7.320023, 1.94522, 20.054784], [8.973054, -0.242961, 20.779695], [7.427982, 6.259807, 0.418793], [9.081014, 4.071626, 1.143704], [7.432391, 1.836613, 1.810823], [9.08292, 6.983559, 2.620734], [7.423092, 4.818515, 3.476759], [9.08288, 2.578999, 3.927269], [7.458815, 0.296733, 4.733928], [8.999051, 2.924441, 15.149951], [7.343301, 0.554519, 15.19056], [9.059208, 5.698879, 13.828199], [7.374746, 3.420771, 13.027837], [9.017758, 1.151519, 12.613244], [7.376347, 6.351472, 11.695096], [9.030821, 4.150055, 10.894097], [7.370215, 1.866792, 10.304392], [9.02469, -0.334626, 9.503392], [7.383278, 4.865328, 8.585244], [9.02629, 2.596075, 8.170651], [7.341829, 0.317967, 7.370289], [9.057735, 5.462327, 6.007928], [7.401985, 3.092405, 6.048538]]}, "relaxed_by_dft_angstrom": {"symbols": ["Ta", "Ta", "Ta", "Ta", "Ta", "Ta", "Ta", "Ta", "Ta", "Ta", "Ta", "Ta", "Ta", "Ta", "Ta", "Ta", "Ta", "Ta", "Ta", "Ta", "Ta", "Ta", "Ta", "Ta", "Ta", "Ta", "Ta", "Ta", "Ta", "Ta", "Ta", "Ta", "Ta", "Ta", "Ta", "Ta", "Ta", "Ta", "Ta", "Ta", "Ta", "Ta", "Ta", "Ta", "Ta", "Ta", "Ta", "Ta", "Ta", "Ta", "Ta", "Ta", "Ta", "Ta", "Ta", "Ta", "Ta", "Ta", "Ta", "Ta", "Ta", "Ta", "Ta", "Ta", "Ta", "Ta", "Ta", "Ta", "Ta", "Ta", "Ta", "Ta", "Ta", "Ta", "Ta", "Ta", "Ta", "Ta", "Ta", "Ta", "Ta", "Ta", "Ta", "Ta"], "cell": [[9.9156, 0.0, 0.0], [0.0, 7.390652, 0.0], [-0.110173, -1.354953, 21.16825]], "positions": [[2.364726, 5.75536, 16.463257], [0.719216, 3.47511, 17.212908], [2.372584, 1.212873, 17.732911], [0.716067, -0.950375, 18.573926], [2.365039, 4.183487, 19.363281], [0.711628, 1.952813, 20.061091], [2.363083, -0.239271, 20.784407], [0.817154, 6.256117, 0.414081], [2.468608, 4.064034, 1.137398], [0.815198, 1.833359, 1.835207], [2.464169, 6.967221, 2.624562], [0.807653, 4.803973, 3.465577], [2.461021, 2.541736, 3.985581], [0.815511, 0.261486, 4.735232], [2.391079, 2.833322, 15.153283], [0.73687, 0.506057, 15.173899], [2.424393, 5.732761, 13.83112], [0.758031, 3.450797, 13.090516], [2.407962, 1.176406, 12.5863], [0.762352, 6.370511, 11.702015], [2.417459, 4.134384, 10.928939], [0.762777, 1.882463, 10.269549], [2.417885, -0.353665, 9.496474], [0.772275, 4.84044, 8.612188], [2.422205, 2.56605, 8.107973], [0.755844, 0.284086, 7.367368], [2.443366, 5.51079, 6.024589], [0.789157, 3.183525, 6.045205], [5.669926, 5.75536, 16.463257], [4.024416, 3.47511, 17.212908], [5.677784, 1.212873, 17.732911], [4.021267, -0.950375, 18.573926], [5.670239, 4.183487, 19.363281], [4.016828, 1.952813, 20.061091], [5.668283, -0.239271, 20.784407], [4.122354, 6.256117, 0.414081], [5.773808, 4.064034, 1.137398], [4.120398, 1.833359, 1.835207], [5.769369, 6.967221, 2.624562], [4.112853, 4.803973, 3.465577], [5.766221, 2.541736, 3.985581], [4.120711, 0.261486, 4.735232], [5.696279, 2.833322, 15.153283], [4.04207, 0.506057, 15.173899], [5.729593, 5.732761, 13.83112], [4.063231, 3.450797, 13.090516], [5.713162, 1.176406, 12.5863], [4.067552, 6.370511, 11.702015], [5.722659, 4.134384, 10.928939], [4.067977, 1.882463, 10.269549], [5.723085, -0.353665, 9.496474], [4.077475, 4.84044, 8.612188], [5.727405, 2.56605, 8.107973], [4.061044, 0.284086, 7.367368], [5.748566, 5.51079, 6.024589], [4.094357, 3.183525, 6.045205], [8.975126, 5.75536, 16.463257], [7.329616, 3.47511, 17.212908], [8.982984, 1.212873, 17.732911], [7.326467, -0.950375, 18.573926], [8.975439, 4.183487, 19.363281], [7.322028, 1.952813, 20.061091], [8.973483, -0.239271, 20.784407], [7.427554, 6.256117, 0.414081], [9.079008, 4.064034, 1.137398], [7.425598, 1.833359, 1.835207], [9.074569, 6.967221, 2.624562], [7.418053, 4.803973, 3.465577], [9.071421, 2.541736, 3.985581], [7.425911, 0.261486, 4.735232], [9.001479, 2.833322, 15.153283], [7.34727, 0.506057, 15.173899], [9.034793, 5.732761, 13.83112], [7.368431, 3.450797, 13.090516], [9.018362, 1.176406, 12.5863], [7.372752, 6.370511, 11.702015], [9.027859, 4.134384, 10.928939], [7.373177, 1.882463, 10.269549], [9.028285, -0.353665, 9.496474], [7.382675, 4.84044, 8.612188], [9.032605, 2.56605, 8.107973], [7.366244, 0.284086, 7.367368], [9.053766, 5.51079, 6.024589], [7.399557, 3.183525, 6.045205]]}}, {"cell": "Σ5(210) tilt boundary with one Cu", "site": "interstitial, 9 neighbours at 2.46–2.85 Å and the next at 3.39", "energy_from_the_grain_eV": -0.974, "k_mesh": [3, 5, 2], "energy_eV": -841940.2947183718, "stress_GPa": [[-0.9189, 0.0007, -0.2142], [0.0007, 0.2555, -0.007], [-0.2142, -0.007, -0.6969]], "total_site_moment_bohr_magnetons": 0.0, "start_made_by": "relaxation in the learned potential PET-OMat", "start_angstrom": {"symbols": ["Ta", "Ta", "Ta", "Ta", "Ta", "Ta", "Ta", "Ta", "Ta", "Ta", "Ta", "Ta", "Ta", "Ta", "Ta", "Ta", "Ta", "Ta", "Ta", "Ta", "Ta", "Ta", "Ta", "Ta", "Ta", "Ta", "Ta", "Ta", "Ta", "Ta", "Ta", "Ta", "Ta", "Ta", "Ta", "Ta", "Ta", "Ta", "Ta", "Ta", "Ta", "Ta", "Ta", "Ta", "Ta", "Ta", "Ta", "Ta", "Ta", "Ta", "Ta", "Ta", "Ta", "Ta", "Ta", "Ta", "Ta", "Ta", "Ta", "Ta", "Ta", "Ta", "Ta", "Ta", "Ta", "Ta", "Ta", "Ta", "Ta", "Ta", "Ta", "Ta", "Ta", "Ta", "Ta", "Ta", "Ta", "Ta", "Ta", "Ta", "Ta", "Ta", "Ta", "Ta", "Cu"], "cell": [[9.9156, 0.0, 0.0], [0.0, 7.390652, 0.0], [-0.110173, -1.354953, 21.16825]], "positions": [[2.339035, 5.759934, 16.480942], [0.709828, 3.456625, 17.215521], [2.367416, 1.186229, 17.721777], [0.702118, -0.989163, 18.584384], [2.35156, 4.130455, 19.352722], [0.698052, 1.895647, 20.046886], [2.348222, -0.295392, 20.778015], [0.800468, 6.178999, 0.383874], [2.44954, 3.977319, 1.117646], [0.795292, 1.754631, 1.825682], [2.473819, 6.865113, 2.555226], [0.78296, 4.720753, 3.44952], [2.432133, 2.446508, 3.991821], [0.871036, 0.131424, 4.617211], [2.387836, 2.857933, 15.16711], [0.738213, 0.54347, 15.131992], [2.417324, 5.792773, 13.873391], [0.770607, 3.548707, 13.104451], [2.412455, 1.278787, 12.617176], [0.746521, 6.489448, 11.733856], [2.433414, 4.271435, 10.961198], [0.782277, 2.001823, 10.301865], [2.467604, -0.222308, 9.689452], [0.804556, 4.984731, 8.616147], [2.467109, 2.726475, 8.172417], [1.306365, 0.265639, 7.369292], [2.482969, 5.419135, 5.874597], [0.801633, 3.218465, 6.069679], [5.647246, 5.757994, 16.48057], [4.018864, 3.45453, 17.211537], [5.674925, 1.186098, 17.721577], [4.009304, -0.989879, 18.584112], [5.658797, 4.13038, 19.352612], [4.005061, 1.894663, 20.040683], [5.654986, -0.295458, 20.778038], [4.107233, 6.179803, 0.378518], [5.76269, 3.977365, 1.117967], [4.100289, 1.763447, 1.821364], [5.719318, 6.864226, 2.55392], [4.099546, 4.687655, 3.417616], [5.751314, 2.444763, 3.992922], [4.0693, 0.159574, 4.765567], [5.714477, 2.856234, 15.16746], [4.051077, 0.529372, 15.126866], [5.768811, 5.792337, 13.873889], [4.081795, 3.54815, 13.133808], [5.747015, 1.278539, 12.617206], [4.087066, 6.489432, 11.831952], [5.746952, 4.271303, 10.960346], [4.094651, 2.046157, 10.360084], [5.725492, -0.222416, 9.687533], [4.093853, 5.00699, 8.600105], [5.737449, 2.727495, 8.171587], [4.120155, 0.354799, 7.501129], [5.710007, 5.418926, 5.875653], [4.096128, 3.04523, 6.063737], [8.951483, 5.763063, 16.466991], [7.326591, 3.459549, 17.215475], [8.978354, 1.186165, 17.722933], [7.316232, -0.989378, 18.584262], [8.962981, 4.132097, 19.357525], [7.311747, 1.895568, 20.046816], [8.959255, -0.298764, 20.775156], [7.414604, 6.178874, 0.383526], [9.063694, 3.985881, 1.128472], [7.404669, 1.754324, 1.826201], [9.054623, 6.888011, 2.564031], [7.4165, 4.719833, 3.45017], [9.05002, 2.423246, 3.980007], [7.269722, 0.129092, 4.614763], [9.006847, 2.877561, 15.159408], [7.36466, 0.540905, 15.130514], [9.052923, 5.800001, 13.842599], [7.393269, 3.549143, 13.101939], [9.037291, 1.285415, 12.590789], [7.425628, 6.488328, 11.734404], [9.048477, 4.261051, 10.915935], [7.405885, 2.001718, 10.301818], [9.053219, -0.21672, 9.347231], [7.38372, 4.985313, 8.614863], [9.059367, 2.657688, 8.182396], [6.933762, 0.267134, 7.366818], [9.054074, 5.580359, 6.122162], [7.391922, 3.2183, 6.069308], [9.05664, 0.995569, 6.285597]]}, "relaxed_by_dft_angstrom": {"symbols": ["Ta", "Ta", "Ta", "Ta", "Ta", "Ta", "Ta", "Ta", "Ta", "Ta", "Ta", "Ta", "Ta", "Ta", "Ta", "Ta", "Ta", "Ta", "Ta", "Ta", "Ta", "Ta", "Ta", "Ta", "Ta", "Ta", "Ta", "Ta", "Ta", "Ta", "Ta", "Ta", "Ta", "Ta", "Ta", "Ta", "Ta", "Ta", "Ta", "Ta", "Ta", "Ta", "Ta", "Ta", "Ta", "Ta", "Ta", "Ta", "Ta", "Ta", "Ta", "Ta", "Ta", "Ta", "Ta", "Ta", "Ta", "Ta", "Ta", "Ta", "Ta", "Ta", "Ta", "Ta", "Ta", "Ta", "Ta", "Ta", "Ta", "Ta", "Ta", "Ta", "Ta", "Ta", "Ta", "Ta", "Ta", "Ta", "Ta", "Ta", "Ta", "Ta", "Ta", "Ta", "Cu"], "cell": [[9.9156, 0.0, 0.0], [0.0, 7.390652, 0.0], [-0.110173, -1.354953, 21.16825]], "positions": [[2.358981, 5.692212, 16.448106], [0.718893, 3.414047, 17.239408], [2.373733, 1.152719, 17.729931], [0.711472, -1.011416, 18.557857], [2.361907, 4.126748, 19.360696], [0.706792, 1.888874, 20.053472], [2.36009, -0.304064, 20.766116], [0.808001, 6.188553, 0.385535], [2.460869, 3.991382, 1.118683], [0.808609, 1.765464, 1.812978], [2.490841, 6.882892, 2.549845], [0.800846, 4.74539, 3.467928], [2.458209, 2.48295, 3.957918], [0.933163, 0.149527, 4.630954], [2.383875, 2.851296, 15.176828], [0.733791, 0.533304, 15.191923], [2.408248, 5.828152, 13.838929], [0.750586, 3.577554, 13.135287], [2.401348, 1.30015, 12.615799], [0.736283, 6.504875, 11.71051], [2.412009, 4.2719, 10.978467], [0.763483, 2.019021, 10.309774], [2.464524, -0.217417, 9.654113], [0.785844, 4.989222, 8.611026], [2.462257, 2.741407, 8.20919], [1.190065, 0.323578, 7.406506], [2.490034, 5.370567, 5.912513], [0.813678, 3.120544, 6.079085], [5.672292, 5.693798, 16.44851], [4.024771, 3.411695, 17.2349], [5.677025, 1.152381, 17.729358], [4.020342, -1.011474, 18.559994], [5.670032, 4.126242, 19.36084], [4.015031, 1.886236, 20.043295], [5.666199, -0.304262, 20.766186], [4.119312, 6.184622, 0.373273], [5.775591, 3.991404, 1.118006], [4.116018, 1.769484, 1.802359], [5.733752, 6.881377, 2.543768], [4.109699, 4.698082, 3.435454], [5.759961, 2.481942, 3.956655], [4.111597, 0.167765, 4.720187], [5.705837, 2.8538, 15.176388], [4.045235, 0.524669, 15.185149], [5.734507, 5.828297, 13.838976], [4.06395, 3.575782, 13.153427], [5.72797, 1.301014, 12.614288], [4.070663, 6.500496, 11.79168], [5.734181, 4.271783, 10.97636], [4.076187, 2.048558, 10.364787], [5.692512, -0.21691, 9.646286], [4.080801, 4.978794, 8.612116], [5.708526, 2.743681, 8.209748], [4.081621, 0.339373, 7.432593], [5.709311, 5.370662, 5.917581], [4.099303, 2.983278, 6.064922], [8.972779, 5.698796, 16.429013], [7.3307, 3.4146, 17.238684], [8.981316, 1.155677, 17.73337], [7.329124, -1.013177, 18.560713], [8.973983, 4.125171, 19.36226], [7.322307, 1.888738, 20.053627], [8.971813, -0.302905, 20.765956], [7.432856, 6.187704, 0.383428], [9.076321, 3.996908, 1.138556], [7.425281, 1.76527, 1.812479], [9.073567, 6.916997, 2.576999], [7.421721, 4.743593, 3.467255], [9.067839, 2.487034, 3.939139], [7.282483, 0.143431, 4.617365], [9.003286, 2.869716, 15.175305], [7.355476, 0.536768, 15.180449], [9.02779, 5.854452, 13.804631], [7.37813, 3.576867, 13.134953], [9.022503, 1.315625, 12.592217], [7.402977, 6.505596, 11.70925], [9.030824, 4.274528, 10.931242], [7.388001, 2.019507, 10.30833], [9.033935, -0.206482, 9.392834], [7.379802, 4.992484, 8.607937], [9.041634, 2.713014, 8.204898], [6.975851, 0.332648, 7.389753], [9.057146, 5.545488, 6.069832], [7.380572, 3.122309, 6.077814], [9.051648, 1.000274, 6.229564]]}}, {"cell": "Σ5(210) tilt boundary with one Cu", "site": "in place of one Ta, 0.1 Å from site 2, 12 neighbours at 2.67–3.31 Å and the next at 4.40", "energy_from_the_grain_eV": -0.778, "k_mesh": [3, 5, 2], "energy_eV": -831995.824550908, "stress_GPa": [[1.669, 0.003, -0.2067], [0.003, 1.6864, 0.2971], [-0.2067, 0.2971, 1.8938]], "total_site_moment_bohr_magnetons": 0.0, "start_made_by": "relaxation in the learned potential PET-OMat", "start_angstrom": {"symbols": ["Ta", "Ta", "Ta", "Ta", "Ta", "Ta", "Ta", "Ta", "Ta", "Ta", "Ta", "Ta", "Ta", "Ta", "Ta", "Ta", "Ta", "Ta", "Ta", "Ta", "Ta", "Ta", "Ta", "Ta", "Ta", "Ta", "Ta", "Cu", "Ta", "Ta", "Ta", "Ta", "Ta", "Ta", "Ta", "Ta", "Ta", "Ta", "Ta", "Ta", "Ta", "Ta", "Ta", "Ta", "Ta", "Ta", "Ta", "Ta", "Ta", "Ta", "Ta", "Ta", "Ta", "Ta", "Ta", "Ta", "Ta", "Ta", "Ta", "Ta", "Ta", "Ta", "Ta", "Ta", "Ta", "Ta", "Ta", "Ta", "Ta", "Ta", "Ta", "Ta", "Ta", "Ta", "Ta", "Ta", "Ta", "Ta", "Ta", "Ta", "Ta", "Ta", "Ta", "Ta"], "cell": [[9.9156, 0.0, 0.0], [0.0, 7.390652, 0.0], [-0.110173, -1.354953, 21.16825]], "positions": [[2.345703, 5.757206, 16.466051], [0.712773, 3.471409, 17.223399], [2.366661, 1.206026, 17.742782], [0.706981, -0.960878, 18.599491], [2.354977, 4.174883, 19.381309], [0.701943, 1.944643, 20.084966], [2.352553, -0.246021, 20.810794], [0.805612, 6.250707, 0.433539], [2.452339, 4.047519, 1.179798], [0.799397, 1.834049, 1.904432], [2.444669, 6.959395, 2.656996], [0.797648, 4.800126, 3.49365], [2.416353, 2.540964, 4.067146], [0.779661, 0.247586, 4.740373], [2.393836, 2.844038, 15.153889], [0.742949, 0.514485, 15.155563], [2.453792, 5.734948, 13.825458], [0.775308, 3.442724, 13.07607], [2.422664, 1.172433, 12.570314], [0.780821, 6.36341, 11.682989], [2.43385, 4.110993, 10.903951], [0.785131, 1.879529, 10.208045], [2.435247, -0.366778, 9.46173], [0.786656, 4.834284, 8.603225], [2.41275, 2.570848, 8.034682], [0.805675, 0.279199, 7.360429], [2.441743, 5.570371, 6.052721], [0.793166, 3.338381, 6.04774], [5.652431, 5.753147, 16.46575], [4.017013, 3.46986, 17.222022], [5.673265, 1.206322, 17.741982], [4.012585, -0.958859, 18.591237], [5.660072, 4.173282, 19.381121], [4.003889, 1.94274, 20.080601], [5.657101, -0.245313, 20.809662], [4.107693, 6.247631, 0.436596], [5.762103, 4.055143, 1.153519], [4.0998, 1.829887, 1.867648], [5.754206, 6.955977, 2.641123], [4.079509, 4.784547, 3.487792], [5.751204, 2.540828, 4.005009], [4.073661, 0.287503, 4.738533], [5.701936, 2.838207, 15.157147], [4.046632, 0.511241, 15.169641], [5.760648, 5.730582, 13.825727], [4.078889, 3.442781, 13.083724], [5.727735, 1.169957, 12.574364], [4.083912, 6.359542, 11.682569], [5.741497, 4.116883, 10.927754], [4.084938, 1.871205, 10.247459], [5.744848, -0.369994, 9.478076], [4.070805, 4.816083, 8.611385], [5.750991, 2.566332, 8.099005], [4.095343, 0.318731, 7.365518], [5.750635, 5.555385, 6.05202], [4.109643, 3.245691, 6.05196], [8.958711, 5.755307, 16.465772], [7.324279, 3.469559, 17.222428], [8.980071, 1.205378, 17.742653], [7.317009, -0.959351, 18.591743], [8.965112, 4.174574, 19.381491], [7.315726, 1.942524, 20.080841], [8.962137, -0.246197, 20.81103], [7.419123, 6.247478, 0.436762], [9.071819, 4.047642, 1.180481], [7.415918, 1.830108, 1.868612], [9.063783, 6.959562, 2.657294], [7.432362, 4.784169, 3.487418], [9.085479, 2.540312, 4.068309], [7.397391, 0.290194, 4.738075], [9.009057, 2.8429, 15.154278], [7.353431, 0.510517, 15.167877], [9.06691, 5.732772, 13.825557], [7.38793, 3.441565, 13.082778], [9.033371, 1.171483, 12.570046], [7.39356, 6.359533, 11.682637], [9.049651, 4.110975, 10.903503], [7.399875, 1.870749, 10.248088], [9.054899, -0.366916, 9.46109], [7.418922, 4.816772, 8.611136], [9.088869, 2.569249, 8.036899], [7.428873, 0.317641, 7.365352], [9.059605, 5.573971, 6.053727], [7.391702, 3.248943, 6.052078]]}, "relaxed_by_dft_angstrom": {"symbols": ["Ta", "Ta", "Ta", "Ta", "Ta", "Ta", "Ta", "Ta", "Ta", "Ta", "Ta", "Ta", "Ta", "Ta", "Ta", "Ta", "Ta", "Ta", "Ta", "Ta", "Ta", "Ta", "Ta", "Ta", "Ta", "Ta", "Ta", "Cu", "Ta", "Ta", "Ta", "Ta", "Ta", "Ta", "Ta", "Ta", "Ta", "Ta", "Ta", "Ta", "Ta", "Ta", "Ta", "Ta", "Ta", "Ta", "Ta", "Ta", "Ta", "Ta", "Ta", "Ta", "Ta", "Ta", "Ta", "Ta", "Ta", "Ta", "Ta", "Ta", "Ta", "Ta", "Ta", "Ta", "Ta", "Ta", "Ta", "Ta", "Ta", "Ta", "Ta", "Ta", "Ta", "Ta", "Ta", "Ta", "Ta", "Ta", "Ta", "Ta", "Ta", "Ta", "Ta", "Ta"], "cell": [[9.9156, 0.0, 0.0], [0.0, 7.390652, 0.0], [-0.110173, -1.354953, 21.16825]], "positions": [[2.369169, 5.758096, 16.474183], [0.722215, 3.474159, 17.217401], [2.375392, 1.211116, 17.741362], [0.717354, -0.955296, 18.592761], [2.364968, 4.177762, 19.376833], [0.711807, 1.953434, 20.082864], [2.363319, -0.241104, 20.804675], [0.81713, 6.26345, 0.427133], [2.464272, 4.052137, 1.17611], [0.813963, 1.829531, 1.884842], [2.458317, 6.974481, 2.64945], [0.806043, 4.807555, 3.468135], [2.430196, 2.567401, 4.028946], [0.812712, 0.273652, 4.754776], [2.391875, 2.835008, 15.151332], [0.740923, 0.500957, 15.156655], [2.419635, 5.717115, 13.834943], [0.76053, 3.430316, 13.07041], [2.416771, 1.165543, 12.573729], [0.765266, 6.368078, 11.707143], [2.41897, 4.116833, 10.902577], [0.769863, 1.87477, 10.225686], [2.426057, -0.356863, 9.49668], [0.777449, 4.833335, 8.610756], [2.393144, 2.570696, 8.062529], [0.769487, 0.239946, 7.387429], [2.425172, 5.521781, 6.019989], [0.790722, 3.264264, 6.0467], [5.672707, 5.75668, 16.483102], [4.027497, 3.471583, 17.220053], [5.680322, 1.208122, 17.736988], [4.021039, -0.957695, 18.594115], [5.671078, 4.175528, 19.37764], [4.013212, 1.949936, 20.080025], [5.668518, -0.240307, 20.807961], [4.115635, 6.25346, 0.439899], [5.773263, 4.063983, 1.157458], [4.129694, 1.826256, 1.858847], [5.768536, 6.967773, 2.641604], [4.096864, 4.800261, 3.473521], [5.763777, 2.55441, 4.022693], [4.096279, 0.31271, 4.750894], [5.699048, 2.827362, 15.157104], [4.046083, 0.504149, 15.139842], [5.726472, 5.716796, 13.843787], [4.064164, 3.43171, 13.081841], [5.717721, 1.170692, 12.572357], [4.069964, 6.35888, 11.700576], [5.726458, 4.1257, 10.923351], [4.084262, 1.87375, 10.249762], [5.729704, -0.362281, 9.494232], [4.062595, 4.822186, 8.615594], [5.735575, 2.573774, 8.084986], [4.063774, 0.32239, 7.370771], [5.749677, 5.530569, 6.034239], [4.068088, 3.229607, 6.054467], [8.976463, 5.759559, 16.474058], [7.332693, 3.471972, 17.219661], [8.984422, 1.211176, 17.741019], [7.329491, -0.957729, 18.594819], [8.977335, 4.177562, 19.377023], [7.32656, 1.949651, 20.079417], [8.973627, -0.241067, 20.804982], [7.433624, 6.253411, 0.439247], [9.081776, 4.052326, 1.177012], [7.414166, 1.826591, 1.859769], [9.078128, 6.975543, 2.648768], [7.433778, 4.799301, 3.474032], [9.099664, 2.567458, 4.028637], [7.438239, 0.314342, 4.749633], [9.007622, 2.83642, 15.151225], [7.353583, 0.505284, 15.13663], [9.033533, 5.716907, 13.835437], [7.372142, 3.431102, 13.081427], [9.019845, 1.16556, 12.57385], [7.376456, 6.359289, 11.701054], [9.034356, 4.116995, 10.903405], [7.369719, 1.87341, 10.251346], [9.033252, -0.357684, 9.496376], [7.404985, 4.823583, 8.615865], [9.075226, 2.570097, 8.064379], [7.397554, 0.322653, 7.36946], [9.074679, 5.523516, 6.024624], [7.431768, 3.22984, 6.05154]]}}, {"cell": "Σ5(210) tilt boundary with one Cu", "site": "in place of one Ta, 0.3 Å from site 4, 12 neighbours at 2.63–3.31 Å and the next at 4.11", "energy_from_the_grain_eV": -0.667, "k_mesh": [3, 5, 2], "energy_eV": -831995.7245813145, "stress_GPa": [[1.9438, 0.0093, -0.1712], [0.0093, 1.6755, 0.3302], [-0.1712, 0.3302, 1.5418]], "total_site_moment_bohr_magnetons": 0.0, "start_made_by": "relaxation in the learned potential PET-OMat", "start_angstrom": {"symbols": ["Ta", "Ta", "Ta", "Ta", "Ta", "Ta", "Ta", "Ta", "Ta", "Ta", "Ta", "Ta", "Ta", "Ta", "Ta", "Ta", "Ta", "Cu", "Ta", "Ta", "Ta", "Ta", "Ta", "Ta", "Ta", "Ta", "Ta", "Ta", "Ta", "Ta", "Ta", "Ta", "Ta", "Ta", "Ta", "Ta", "Ta", "Ta", "Ta", "Ta", "Ta", "Ta", "Ta", "Ta", "Ta", "Ta", "Ta", "Ta", "Ta", "Ta", "Ta", "Ta", "Ta", "Ta", "Ta", "Ta", "Ta", "Ta", "Ta", "Ta", "Ta", "Ta", "Ta", "Ta", "Ta", "Ta", "Ta", "Ta", "Ta", "Ta", "Ta", "Ta", "Ta", "Ta", "Ta", "Ta", "Ta", "Ta", "Ta", "Ta", "Ta", "Ta", "Ta", "Ta"], "cell": [[9.9156, 0.0, 0.0], [0.0, 7.390652, 0.0], [-0.110173, -1.354953, 21.16825]], "positions": [[2.41178, 5.67534, 16.459615], [0.719968, 3.426497, 17.22675], [2.3866, 1.160948, 17.748224], [0.717391, -0.992274, 18.57003], [2.383863, 4.13208, 19.353714], [0.714231, 1.908152, 20.064477], [2.361741, -0.282849, 20.791155], [0.818519, 6.219244, 0.415241], [2.470909, 4.033077, 1.137959], [0.815367, 1.804497, 1.845042], [2.464488, 6.942687, 2.632984], [0.809658, 4.786833, 3.472384], [2.463352, 2.527554, 3.997559], [0.809989, 0.256545, 4.742775], [2.187066, 2.781052, 15.043795], [0.736779, 0.348375, 15.382347], [2.331863, 5.727922, 13.83051], [0.758851, 3.598387, 12.881373], [2.349269, 1.237548, 12.603322], [0.764831, 6.430593, 11.697972], [2.454554, 4.223503, 10.902925], [0.767831, 1.990042, 10.285056], [2.425011, -0.276524, 9.545161], [0.777636, 4.908867, 8.62514], [2.425738, 2.620913, 8.139944], [0.756189, 0.316834, 7.377955], [2.449464, 5.523451, 6.014726], [0.792002, 3.196744, 6.061201], [5.675066, 5.717913, 16.486984], [4.001713, 3.409756, 17.137943], [5.679136, 1.178748, 17.706586], [4.02462, -1.004611, 18.587875], [5.66889, 4.125929, 19.335379], [4.023581, 1.912196, 20.053545], [5.668387, -0.280769, 20.790839], [4.126938, 6.217821, 0.411732], [5.774836, 4.031033, 1.135714], [4.120911, 1.802788, 1.844968], [5.768662, 6.941544, 2.637337], [4.115132, 4.786091, 3.470349], [5.767714, 2.526299, 3.998516], [4.114417, 0.258124, 4.752819], [5.712241, 2.775354, 15.141964], [4.012516, 0.491495, 15.079244], [5.724232, 5.740636, 13.87454], [4.029119, 3.502371, 13.138468], [5.718292, 1.25219, 12.598268], [4.061275, 6.450935, 11.780023], [5.724533, 4.21051, 10.979899], [4.063653, 1.968267, 10.310686], [5.726937, -0.275916, 9.562924], [4.099408, 4.904805, 8.631856], [5.732826, 2.611607, 8.135962], [4.066724, 0.31762, 7.400174], [5.752403, 5.517644, 6.00224], [4.09821, 3.19091, 6.066776], [8.941682, 5.68533, 16.458366], [7.360826, 3.414283, 17.158343], [8.974941, 1.159315, 17.752458], [7.327499, -1.004219, 18.591438], [8.962689, 4.13303, 19.360093], [7.31688, 1.911785, 20.055167], [8.976453, -0.282536, 20.792583], [7.423704, 6.217987, 0.413441], [9.079535, 4.033107, 1.13903], [7.424497, 1.802846, 1.845083], [9.073031, 6.94247, 2.633463], [7.419415, 4.786138, 3.470332], [9.072002, 2.526784, 3.996814], [7.419891, 0.257453, 4.753041], [9.188132, 2.78872, 15.060725], [7.393778, 0.484599, 15.077705], [9.128556, 5.723419, 13.833779], [7.408604, 3.507825, 13.127016], [9.0993, 1.244265, 12.612021], [7.388725, 6.454574, 11.782459], [8.995916, 4.228277, 10.894463], [7.387337, 1.966394, 10.312699], [9.02929, -0.276115, 9.545041], [7.368524, 4.90666, 8.629459], [9.039295, 2.621121, 8.140667], [7.362211, 0.317994, 7.400492], [9.055143, 5.524051, 6.012727], [7.404239, 3.190325, 6.066552]]}, "relaxed_by_dft_angstrom": {"symbols": ["Ta", "Ta", "Ta", "Ta", "Ta", "Ta", "Ta", "Ta", "Ta", "Ta", "Ta", "Ta", "Ta", "Ta", "Ta", "Ta", "Ta", "Cu", "Ta", "Ta", "Ta", "Ta", "Ta", "Ta", "Ta", "Ta", "Ta", "Ta", "Ta", "Ta", "Ta", "Ta", "Ta", "Ta", "Ta", "Ta", "Ta", "Ta", "Ta", "Ta", "Ta", "Ta", "Ta", "Ta", "Ta", "Ta", "Ta", "Ta", "Ta", "Ta", "Ta", "Ta", "Ta", "Ta", "Ta", "Ta", "Ta", "Ta", "Ta", "Ta", "Ta", "Ta", "Ta", "Ta", "Ta", "Ta", "Ta", "Ta", "Ta", "Ta", "Ta", "Ta", "Ta", "Ta", "Ta", "Ta", "Ta", "Ta", "Ta", "Ta", "Ta", "Ta", "Ta", "Ta"], "cell": [[9.9156, 0.0, 0.0], [0.0, 7.390652, 0.0], [-0.110173, -1.354953, 21.16825]], "positions": [[2.387618, 5.703395, 16.465617], [0.71809, 3.415165, 17.252557], [2.387187, 1.181814, 17.758996], [0.715233, -0.979416, 18.586636], [2.3877, 4.151823, 19.358071], [0.7126, 1.922503, 20.065586], [2.370804, -0.276771, 20.795094], [0.817791, 6.224467, 0.407874], [2.4687, 4.031161, 1.141412], [0.815552, 1.80855, 1.843455], [2.465027, 6.941595, 2.621893], [0.807913, 4.775024, 3.476611], [2.459528, 2.512398, 4.011686], [0.81401, 0.232715, 4.727568], [2.175707, 2.845626, 15.00752], [0.736111, 0.407586, 15.434524], [2.322045, 5.689585, 13.826574], [0.763683, 3.564078, 12.796511], [2.342778, 1.221432, 12.592214], [0.766887, 6.403872, 11.676371], [2.462653, 4.217595, 10.889707], [0.769851, 1.975902, 10.255321], [2.435894, -0.287871, 9.521427], [0.777408, 4.913215, 8.613798], [2.433364, 2.633338, 8.146891], [0.768319, 0.340044, 7.361581], [2.449612, 5.516144, 6.052888], [0.791669, 3.199781, 6.063786], [5.67138, 5.716193, 16.482918], [3.992711, 3.429224, 17.154088], [5.677306, 1.192253, 17.71949], [4.02285, -0.992599, 18.587543], [5.668134, 4.141986, 19.342849], [4.020087, 1.921562, 20.055275], [5.668554, -0.269589, 20.789203], [4.125758, 6.2192, 0.414134], [5.773788, 4.032049, 1.141111], [4.120154, 1.807438, 1.847914], [5.769981, 6.937938, 2.625662], [4.112144, 4.773916, 3.474835], [5.765185, 2.508531, 4.000344], [4.116719, 0.230578, 4.734833], [5.703033, 2.773067, 15.162417], [3.994208, 0.509867, 15.142177], [5.724707, 5.7295, 13.881234], [4.048304, 3.485088, 13.133922], [5.720831, 1.218891, 12.60878], [4.060393, 6.430712, 11.758741], [5.727613, 4.194469, 10.992245], [4.068422, 1.948391, 10.31197], [5.729314, -0.271639, 9.545483], [4.100125, 4.902642, 8.637092], [5.734069, 2.623522, 8.14405], [4.08124, 0.336692, 7.377212], [5.750742, 5.510806, 6.043145], [4.104006, 3.186284, 6.065256], [8.944891, 5.706522, 16.461859], [7.361581, 3.429653, 17.167043], [8.97169, 1.178849, 17.758321], [7.32535, -0.993841, 18.589029], [8.954133, 4.151466, 19.360497], [7.319221, 1.921256, 20.055603], [8.966224, -0.277432, 20.795815], [7.423762, 6.218534, 0.414593], [9.078661, 4.030503, 1.141985], [7.425403, 1.806906, 1.847208], [9.074256, 6.941145, 2.622028], [7.418526, 4.773388, 3.474793], [9.071765, 2.512834, 4.011089], [7.428704, 0.230805, 4.735484], [9.211191, 2.844422, 15.015812], [7.400011, 0.505391, 15.134237], [9.148923, 5.686802, 13.825802], [7.390188, 3.489559, 13.12927], [9.099554, 1.226313, 12.594292], [7.389991, 6.43147, 11.761458], [8.990696, 4.219324, 10.88441], [7.387532, 1.948464, 10.313448], [9.023101, -0.286788, 9.522978], [7.368884, 4.903332, 8.635311], [9.034742, 2.632142, 8.147197], [7.368721, 0.332992, 7.378294], [9.051741, 5.514751, 6.049892], [7.394471, 3.182722, 6.064559]]}}], "run_times": ["r²SCAN equation of state in the DFT code (1 atoms): 13 s on 16 vCPUs (Intel Xeon).", "vibrations with the learned potential PET-OMat (128 atoms): 99 s on 16 vCPUs (AMD EPYC).", "search for sites, and vibrations, with the learned potential PET-OMat, 4 runs (80 to 128 atoms): 69 to 198 s each on 16 vCPUs (AMD EPYC, Intel Xeon).", "r²SCAN relaxation, 12 runs (80 to 128 atoms): 41 to 1,321 s each on 16 vCPUs (AMD EPYC, Intel Xeon).", "search for the boundary's structure with the learned potential PET-OMat, 3 runs (80 to 108 atoms): 35 to 61 s each on 16 vCPUs (AMD EPYC)."]}